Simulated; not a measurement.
{"material": "Br in Ag at 650 K", "family": "solutes at the grain boundaries of a chip's metals", "design": {"metal": "Ag", "solute": "Br", "kelvin": 650}, "subject": "A solute's segregation to high-angle grain boundaries of a metal", "method": "The DFT code: r²SCAN with PAW at 420 eV and Gaussian smearing of 0.2 eV, extrapolated to none, with spin where the host is Ni, and a starting spin on solutes that may keep one. One solute lies in a cube of 108 atoms, or at one of three high-angle boundaries in a periodic bicrystal of 88 to 100. The learned potential PET-OMat (or PET-MAD, for O and F in Ni) picks up to four sites at each, and DFT relaxes them. The boundaries' widths, the harmonic vibrations and the thermal expansion come from such a potential. White and Coghlan's isotherm combines the sites. Each energy is corrected, from DFT's stress, for the strain that the cell would release if the grain could swell or the boundary widen. The boundary's stiffness is the potential's.", "check_against_measurements": {"summary": "Fourteen pairs, eleven in Cu or Ni and one each in Al, Pt and Nb, were compared with tracer diffusion, Auger spectra, microanalysis and boundary energies (among them Divinski and co-workers' on Ag, Bi, Ge and Ni in Cu), whose methods can differ by 0.3 eV, and by 0.9 for Fe in Cu. The change between two solutes, which was tested only in Cu and Ni, was 0.28 eV off, against 0.46 for predicting no change (in Cu alone, 0.27 against 0.34), with 17 of 18 large changes in the right direction, and our values were on average 0.2 eV too strong, and up to 0.5, or 0.7 for Co in Nb, a metal that isn't offered because one of our boundaries in it is unsound. The measured values were about 0.6 of ours, so the error grows with the strength, and none stronger than −1.1 eV was checked outside Fe. In Fe, which isn't offered, ten pairs did worse than predicting no change (0.55 against 0.35). Six more pairs, whose measurements are probably only bounds, came out 0.2 to 0.7 eV stronger than those, and nothing checks a solute in Ag, the deepest site or the added volume. The clean boundaries' energies, which the reports print, failed a check against hot metals (0.92 J/m² in Cu, against 0.63).", "properties": {"free energy of segregation to the boundaries": {"bar": "missed, with an error in a change of 0.28 eV on the fourteen pairs that we picked after seeing the measurements and before calculating, which is just at the bar and beats the 0.46 of predicting no change, and of 0.47 eV, with 12 of 18 large changes in the right direction, under the rules as first written, where predicting no change gives 0.39", "least_change_taken_as_resolved": "0.55 eV"}}, "failed": {"a clean boundary's energy": "an error in a change of 0.60 in the logarithm, against a bar of 0.30 and 0.50 for predicting no change"}}, "limits": "Three ordered boundaries stand for a polycrystal's. The sites fill independently, so solutes neither attract nor repel one another, beyond their own images 7 to 10 Å away. Whether the solute would dissolve or precipitate isn't tested. A site is set aside if the boundary rebuilds around it and stays so without the solute. In the small cell one grain can slide about 1 Å towards a solute. Such sites are kept, and their number is rough. A solute with no preference comes out near −0.05 eV, since the sites that are counted can make several monolayers. A solute with spin starts from one state in each cell, and no lower one is sought. In test cells of non-magnetic metals, of which only Cu's had a grain boundary, other starts lowered none by more than 0.13 eV, except Co in Au (0.7 eV).", "values": [{"property": "volume that one dissolved atom adds", "value": 10.691, "unit": "Å³"}, {"property": "free energy of segregation to the boundaries", "value": -0.498, "unit": "eV"}, {"property": "segregation energy at the deepest site that was calculated", "value": -0.695, "unit": "eV"}], "free_energy_of_segregation_eV_by_kelvin": {"400": -0.55, "500": -0.528, "600": -0.508, "700": -0.489, "800": -0.473, "900": -0.46}, "report": "Ag is fcc here, with a = 4.105 Å and a bulk modulus of 102 GPa.\nIn the grain, Br (in place of one Ag, 12 neighbours at 2.98 Å and the next at 4.11) changes the volume by +10.69 Å³, or +62% of one Ag atom's. The learned potential PET-OMat relaxed that cell, and r²SCAN's forces on it were too small to ask for a further step.\nThe energy to move one Br from the grain to each site, without vibrations, so that a negative one attracts it. The learned potential PET-OMat picked and first relaxed these sites, and r²SCAN in the DFT code relaxed them further wherever its forces asked for that. A site's number names a place in that clean boundary, and is the same for every solute in this metal. Its count can take in other sites that are nearly alike.\n  Σ5(210) tilt, clean 0.58 J/m² at 0 K:\n    -0.70 eV, counted as 10.6 sites/nm² (in place of one Ag, 0.3 Å from site 1, with like sites only 2.62 Å apart, 10 neighbours at 2.60–3.39 Å and the next at 3.86)\n    -0.60 eV, counted as 5.3 sites/nm² (in place of one Ag, 0.2 Å from site 3, 12 neighbours at 3.02–3.20 Å and the next at 4.10)\n    -0.56 eV, counted as 10.6 sites/nm² (in place of one Ag, 0.7 Å from site 2, 5 neighbours at 2.83–2.90 Å and the next at 3.24)\n  Σ9(221) tilt, clean 0.45 J/m² at 0 K:\n    -0.40 eV, counted as 7.9 sites/nm² (in place of one Ag, 0.3 Å from site 3, with like sites only 2.90 Å apart, 11 neighbours at 2.68–3.32 Å and the next at 3.79)\n    -0.34 eV, counted as 7.9 sites/nm² (in place of one Ag, 0.4 Å from site 7, with like sites only 2.90 Å apart, 11 neighbours at 2.79–3.39 Å and the next at 3.74)\n    -0.33 eV, counted as 7.9 sites/nm² (in place of one Ag, 0.1 Å from site 1, with like sites only 2.90 Å apart, 10 neighbours at 2.77–3.07 Å and the next at 3.94)\n  Σ5(100) twist, clean 0.47 J/m² at 0 K:\n    -0.61 eV, counted as 4.7 sites/nm² (in place of one Ag, 0.1 Å from site 2, 12 neighbours at 2.99–3.23 Å and the next at 4.04)\n    -0.61 eV, counted as 19.0 sites/nm² (in place of one Ag, 0.2 Å from site 1, with like sites only 2.71 Å apart, 10 neighbours at 2.68–3.18 Å and the next at 3.61)\n    -0.16 eV, counted as 19.0 sites/nm² (in place of one Ag, 0.3 Å from site 3, with like sites only 2.85 Å apart, 12 neighbours at 2.85–3.27 Å and the next at 3.86)\n    -0.11 eV, counted as 14.2 sites/nm² (interstitial, 13 neighbours at 2.65–3.62 Å and the next at 4.11)\nTo the three boundaries together, at 650 K and a quarter of a monolayer, the free energy of segregation is -0.50 eV. It would be -0.64 without the vibrations and thermal expansion, which are the learned potential's, on the structures that it relaxed.", "cells": [{"cell": "clean grain", "dft_version": "0.2.0", "k_mesh": [6, 6, 6], "energy_eV": -821225.5032094361, "stress_GPa": [[0.0319, -0.0, 0.0], [-0.0, 0.0319, -0.0], [0.0, -0.0, 0.0319]], "total_site_moment_bohr_magnetons": 0.0, "start_made_by": "the ideal lattice", "start_angstrom": {"symbols": ["Ag", "Ag", "Ag", "Ag", "Ag", "Ag", "Ag", "Ag", "Ag", "Ag", "Ag", "Ag", "Ag", "Ag", "Ag", "Ag", "Ag", "Ag", "Ag", "Ag", "Ag", "Ag", "Ag", "Ag", "Ag", "Ag", "Ag", "Ag", "Ag", "Ag", "Ag", "Ag", "Ag", "Ag", "Ag", "Ag", "Ag", "Ag", "Ag", "Ag", "Ag", "Ag", "Ag", "Ag", "Ag", "Ag", "Ag", "Ag", "Ag", "Ag", "Ag", "Ag", "Ag", "Ag", "Ag", "Ag", "Ag", "Ag", "Ag", "Ag", "Ag", "Ag", "Ag", "Ag", "Ag", "Ag", "Ag", "Ag", "Ag", "Ag", "Ag", "Ag", "Ag", "Ag", "Ag", "Ag", "Ag", "Ag", "Ag", "Ag", "Ag", "Ag", "Ag", "Ag", "Ag", "Ag", "Ag", "Ag", "Ag", "Ag", "Ag", "Ag", "Ag", "Ag", "Ag", "Ag", "Ag", "Ag", "Ag", "Ag", "Ag", "Ag", "Ag", "Ag", "Ag", "Ag", "Ag", "Ag"], "cell": [[12.3144, 0.0, 0.0], [0.0, 12.3144, 0.0], [0.0, 0.0, 12.3144]], "positions": [[0.0, 0.0, 0.0], [0.0, 2.0524, 2.0524], [2.0524, 0.0, 2.0524], [2.0524, 2.0524, 0.0], [0.0, 0.0, 4.1048], [0.0, 2.0524, 6.1572], [2.0524, 0.0, 6.1572], [2.0524, 2.0524, 4.1048], [0.0, 0.0, 8.2096], [0.0, 2.0524, 10.262], [2.0524, 0.0, 10.262], [2.0524, 2.0524, 8.2096], [0.0, 4.1048, 0.0], [0.0, 6.1572, 2.0524], [2.0524, 4.1048, 2.0524], [2.0524, 6.1572, 0.0], [0.0, 4.1048, 4.1048], [0.0, 6.1572, 6.1572], [2.0524, 4.1048, 6.1572], [2.0524, 6.1572, 4.1048], [0.0, 4.1048, 8.2096], [0.0, 6.1572, 10.262], [2.0524, 4.1048, 10.262], [2.0524, 6.1572, 8.2096], [0.0, 8.2096, 0.0], [0.0, 10.262, 2.0524], [2.0524, 8.2096, 2.0524], [2.0524, 10.262, 0.0], [0.0, 8.2096, 4.1048], [0.0, 10.262, 6.1572], [2.0524, 8.2096, 6.1572], [2.0524, 10.262, 4.1048], [0.0, 8.2096, 8.2096], [0.0, 10.262, 10.262], [2.0524, 8.2096, 10.262], [2.0524, 10.262, 8.2096], [4.1048, 0.0, 0.0], [4.1048, 2.0524, 2.0524], [6.1572, 0.0, 2.0524], [6.1572, 2.0524, 0.0], [4.1048, 0.0, 4.1048], [4.1048, 2.0524, 6.1572], [6.1572, 0.0, 6.1572], [6.1572, 2.0524, 4.1048], [4.1048, 0.0, 8.2096], [4.1048, 2.0524, 10.262], [6.1572, 0.0, 10.262], [6.1572, 2.0524, 8.2096], [4.1048, 4.1048, 0.0], [4.1048, 6.1572, 2.0524], [6.1572, 4.1048, 2.0524], [6.1572, 6.1572, 0.0], [4.1048, 4.1048, 4.1048], [4.1048, 6.1572, 6.1572], [6.1572, 4.1048, 6.1572], [6.1572, 6.1572, 4.1048], [4.1048, 4.1048, 8.2096], [4.1048, 6.1572, 10.262], [6.1572, 4.1048, 10.262], [6.1572, 6.1572, 8.2096], [4.1048, 8.2096, 0.0], [4.1048, 10.262, 2.0524], [6.1572, 8.2096, 2.0524], [6.1572, 10.262, 0.0], [4.1048, 8.2096, 4.1048], [4.1048, 10.262, 6.1572], [6.1572, 8.2096, 6.1572], [6.1572, 10.262, 4.1048], [4.1048, 8.2096, 8.2096], [4.1048, 10.262, 10.262], [6.1572, 8.2096, 10.262], [6.1572, 10.262, 8.2096], [8.2096, 0.0, 0.0], [8.2096, 2.0524, 2.0524], [10.262, 0.0, 2.0524], [10.262, 2.0524, 0.0], [8.2096, 0.0, 4.1048], [8.2096, 2.0524, 6.1572], [10.262, 0.0, 6.1572], [10.262, 2.0524, 4.1048], [8.2096, 0.0, 8.2096], [8.2096, 2.0524, 10.262], [10.262, 0.0, 10.262], [10.262, 2.0524, 8.2096], [8.2096, 4.1048, 0.0], [8.2096, 6.1572, 2.0524], [10.262, 4.1048, 2.0524], [10.262, 6.1572, 0.0], [8.2096, 4.1048, 4.1048], [8.2096, 6.1572, 6.1572], [10.262, 4.1048, 6.1572], [10.262, 6.1572, 4.1048], [8.2096, 4.1048, 8.2096], [8.2096, 6.1572, 10.262], [10.262, 4.1048, 10.262], [10.262, 6.1572, 8.2096], [8.2096, 8.2096, 0.0], [8.2096, 10.262, 2.0524], [10.262, 8.2096, 2.0524], [10.262, 10.262, 0.0], [8.2096, 8.2096, 4.1048], [8.2096, 10.262, 6.1572], [10.262, 8.2096, 6.1572], [10.262, 10.262, 4.1048], [8.2096, 8.2096, 8.2096], [8.2096, 10.262, 10.262], [10.262, 8.2096, 10.262], [10.262, 10.262, 8.2096]]}, "relaxed_by_dft_angstrom": {"symbols": ["Ag", "Ag", "Ag", "Ag", "Ag", "Ag", "Ag", "Ag", "Ag", "Ag", "Ag", "Ag", "Ag", "Ag", "Ag", "Ag", "Ag", "Ag", "Ag", "Ag", "Ag", "Ag", "Ag", "Ag", "Ag", "Ag", "Ag", "Ag", "Ag", "Ag", "Ag", "Ag", "Ag", "Ag", "Ag", "Ag", "Ag", "Ag", "Ag", "Ag", "Ag", "Ag", "Ag", "Ag", "Ag", "Ag", "Ag", "Ag", "Ag", "Ag", "Ag", "Ag", "Ag", "Ag", "Ag", "Ag", "Ag", "Ag", "Ag", "Ag", "Ag", "Ag", "Ag", "Ag", "Ag", "Ag", "Ag", "Ag", "Ag", "Ag", "Ag", "Ag", "Ag", "Ag", "Ag", "Ag", "Ag", "Ag", "Ag", "Ag", "Ag", "Ag", "Ag", "Ag", "Ag", "Ag", "Ag", "Ag", "Ag", "Ag", "Ag", "Ag", "Ag", "Ag", "Ag", "Ag", "Ag", "Ag", "Ag", "Ag", "Ag", "Ag", "Ag", "Ag", "Ag", "Ag", "Ag", "Ag"], "cell": [[12.3144, 0.0, 0.0], [0.0, 12.3144, 0.0], [0.0, 0.0, 12.3144]], "positions": [[0.0, 0.0, 0.0], [0.0, 2.0524, 2.0524], [2.0524, 0.0, 2.0524], [2.0524, 2.0524, 0.0], [0.0, 0.0, 4.1048], [0.0, 2.0524, 6.1572], [2.0524, 0.0, 6.1572], [2.0524, 2.0524, 4.1048], [0.0, 0.0, 8.2096], [0.0, 2.0524, 10.262], [2.0524, 0.0, 10.262], [2.0524, 2.0524, 8.2096], [0.0, 4.1048, 0.0], [0.0, 6.1572, 2.0524], [2.0524, 4.1048, 2.0524], [2.0524, 6.1572, 0.0], [0.0, 4.1048, 4.1048], [0.0, 6.1572, 6.1572], [2.0524, 4.1048, 6.1572], [2.0524, 6.1572, 4.1048], [0.0, 4.1048, 8.2096], [0.0, 6.1572, 10.262], [2.0524, 4.1048, 10.262], [2.0524, 6.1572, 8.2096], [0.0, 8.2096, 0.0], [0.0, 10.262, 2.0524], [2.0524, 8.2096, 2.0524], [2.0524, 10.262, 0.0], [0.0, 8.2096, 4.1048], [0.0, 10.262, 6.1572], [2.0524, 8.2096, 6.1572], [2.0524, 10.262, 4.1048], [0.0, 8.2096, 8.2096], [0.0, 10.262, 10.262], [2.0524, 8.2096, 10.262], [2.0524, 10.262, 8.2096], [4.1048, 0.0, 0.0], [4.1048, 2.0524, 2.0524], [6.1572, 0.0, 2.0524], [6.1572, 2.0524, 0.0], [4.1048, 0.0, 4.1048], [4.1048, 2.0524, 6.1572], [6.1572, 0.0, 6.1572], [6.1572, 2.0524, 4.1048], [4.1048, 0.0, 8.2096], [4.1048, 2.0524, 10.262], [6.1572, 0.0, 10.262], [6.1572, 2.0524, 8.2096], [4.1048, 4.1048, 0.0], [4.1048, 6.1572, 2.0524], [6.1572, 4.1048, 2.0524], [6.1572, 6.1572, 0.0], [4.1048, 4.1048, 4.1048], [4.1048, 6.1572, 6.1572], [6.1572, 4.1048, 6.1572], [6.1572, 6.1572, 4.1048], [4.1048, 4.1048, 8.2096], [4.1048, 6.1572, 10.262], [6.1572, 4.1048, 10.262], [6.1572, 6.1572, 8.2096], [4.1048, 8.2096, 0.0], [4.1048, 10.262, 2.0524], [6.1572, 8.2096, 2.0524], [6.1572, 10.262, 0.0], [4.1048, 8.2096, 4.1048], [4.1048, 10.262, 6.1572], [6.1572, 8.2096, 6.1572], [6.1572, 10.262, 4.1048], [4.1048, 8.2096, 8.2096], [4.1048, 10.262, 10.262], [6.1572, 8.2096, 10.262], [6.1572, 10.262, 8.2096], [8.2096, 0.0, 0.0], [8.2096, 2.0524, 2.0524], [10.262, 0.0, 2.0524], [10.262, 2.0524, 0.0], [8.2096, 0.0, 4.1048], [8.2096, 2.0524, 6.1572], [10.262, 0.0, 6.1572], [10.262, 2.0524, 4.1048], [8.2096, 0.0, 8.2096], [8.2096, 2.0524, 10.262], [10.262, 0.0, 10.262], [10.262, 2.0524, 8.2096], [8.2096, 4.1048, 0.0], [8.2096, 6.1572, 2.0524], [10.262, 4.1048, 2.0524], [10.262, 6.1572, 0.0], [8.2096, 4.1048, 4.1048], [8.2096, 6.1572, 6.1572], [10.262, 4.1048, 6.1572], [10.262, 6.1572, 4.1048], [8.2096, 4.1048, 8.2096], [8.2096, 6.1572, 10.262], [10.262, 4.1048, 10.262], [10.262, 6.1572, 8.2096], [8.2096, 8.2096, 0.0], [8.2096, 10.262, 2.0524], [10.262, 8.2096, 2.0524], [10.262, 10.262, 0.0], [8.2096, 8.2096, 4.1048], [8.2096, 10.262, 6.1572], [10.262, 8.2096, 6.1572], [10.262, 10.262, 4.1048], [8.2096, 8.2096, 8.2096], [8.2096, 10.262, 10.262], [10.262, 8.2096, 10.262], [10.262, 10.262, 8.2096]]}}, {"cell": "grain with one Br", "site": "in place of one Ag, 12 neighbours at 2.98 Å and the next at 4.11", "energy_from_the_grain_eV": 0.0, "k_mesh": [6, 6, 6], "energy_eV": -816413.845475118, "stress_GPa": [[-0.5532, 0.0, -0.0], [0.0, -0.5532, -0.0], [-0.0, -0.0, -0.5532]], "total_site_moment_bohr_magnetons": 0.0, "start_made_by": "relaxation in the learned potential PET-OMat", "start_angstrom": {"symbols": ["Br", "Ag", "Ag", "Ag", "Ag", "Ag", "Ag", "Ag", "Ag", "Ag", "Ag", "Ag", "Ag", "Ag", "Ag", "Ag", "Ag", "Ag", "Ag", "Ag", "Ag", "Ag", "Ag", "Ag", "Ag", "Ag", "Ag", "Ag", "Ag", "Ag", "Ag", "Ag", "Ag", "Ag", "Ag", "Ag", "Ag", "Ag", "Ag", "Ag", "Ag", "Ag", "Ag", "Ag", "Ag", "Ag", "Ag", "Ag", "Ag", "Ag", "Ag", "Ag", "Ag", "Ag", "Ag", "Ag", "Ag", "Ag", "Ag", "Ag", "Ag", "Ag", "Ag", "Ag", "Ag", "Ag", "Ag", "Ag", "Ag", "Ag", "Ag", "Ag", "Ag", "Ag", "Ag", "Ag", "Ag", "Ag", "Ag", "Ag", "Ag", "Ag", "Ag", "Ag", "Ag", "Ag", "Ag", "Ag", "Ag", "Ag", "Ag", "Ag", "Ag", "Ag", "Ag", "Ag", "Ag", "Ag", "Ag", "Ag", "Ag", "Ag", "Ag", "Ag", "Ag", "Ag", "Ag", "Ag"], "cell": [[12.3144, 0.0, 0.0], [0.0, 12.3144, 0.0], [0.0, 0.0, 12.3144]], "positions": [[0.001141, 0.002503, 0.005775], [0.001141, 2.112092, 2.115364], [2.11073, 0.002503, 2.115364], [2.11073, 2.112092, 0.005775], [0.001141, 0.002503, 4.120543], [0.001141, 2.059154, 6.162975], [2.057792, 0.002503, 6.162975], [2.059825, 2.061187, 4.121247], [0.001141, 0.002503, 8.205408], [0.001141, 2.112092, 10.210586], [2.11073, 0.002503, 10.210586], [2.059825, 2.061187, 8.204704], [0.001141, 4.117271, 0.005775], [0.001141, 6.159703, 2.062426], [2.059825, 4.117975, 2.064459], [2.057792, 6.159703, 0.005775], [0.001141, 4.126214, 4.129486], [0.001141, 6.159703, 6.162975], [2.059324, 4.11014, 6.162975], [2.059324, 6.159703, 4.113412], [0.001141, 4.126214, 8.196465], [0.001141, 6.159703, 10.263524], [2.059825, 4.117975, 10.261491], [2.059324, 6.159703, 8.212538], [0.001141, 8.202136, 0.005775], [0.001141, 10.207314, 2.115364], [2.059825, 8.201432, 2.064459], [2.11073, 10.207314, 0.005775], [0.001141, 8.193193, 4.129486], [0.001141, 10.260252, 6.162975], [2.059324, 8.209266, 6.162975], [2.059825, 10.258219, 4.121247], [0.001141, 8.193193, 8.196465], [0.001141, 10.207314, 10.210586], [2.059825, 8.201432, 10.261491], [2.059825, 10.258219, 8.204704], [4.115909, 0.002503, 0.005775], [4.116613, 2.061187, 2.064459], [6.158341, 0.002503, 2.062426], [6.158341, 2.059154, 0.005775], [4.124852, 0.002503, 4.129486], [4.108778, 2.060686, 6.162975], [6.158341, 0.002503, 6.162975], [6.158341, 2.060686, 4.113412], [4.124852, 0.002503, 8.196465], [4.116613, 2.061187, 10.261491], [6.158341, 0.002503, 10.263524], [6.158341, 2.060686, 8.212538], [4.124852, 4.126214, 0.005775], [4.108778, 6.159703, 2.063958], [6.158341, 4.11014, 2.063958], [6.158341, 6.159703, 0.005775], [4.108598, 4.10996, 4.113232], [4.108925, 6.159703, 6.162975], [6.158341, 4.110287, 6.162975], [6.158341, 6.159703, 4.113559], [4.108598, 4.10996, 8.212718], [4.108778, 6.159703, 10.261993], [6.158341, 4.11014, 10.261993], [6.158341, 6.159703, 8.212391], [4.124852, 8.193193, 0.005775], [4.116613, 10.258219, 2.064459], [6.158341, 8.209266, 2.063958], [6.158341, 10.260252, 0.005775], [4.108598, 8.209446, 4.113232], [4.108778, 10.25872, 6.162975], [6.158341, 8.209119, 6.162975], [6.158341, 10.25872, 4.113412], [4.108598, 8.209446, 8.212718], [4.116613, 10.258219, 10.261491], [6.158341, 8.209266, 10.261993], [6.158341, 10.25872, 8.212538], [8.200774, 0.002503, 0.005775], [8.20007, 2.061187, 2.064459], [10.205953, 0.002503, 2.115364], [10.205953, 2.112092, 0.005775], [8.191831, 0.002503, 4.129486], [8.207905, 2.060686, 6.162975], [10.258891, 0.002503, 6.162975], [10.256858, 2.061187, 4.121247], [8.191831, 0.002503, 8.196465], [8.20007, 2.061187, 10.261491], [10.205953, 0.002503, 10.210586], [10.256858, 2.061187, 8.204704], [8.191831, 4.126214, 0.005775], [8.207905, 6.159703, 2.063958], [10.256858, 4.117975, 2.064459], [10.258891, 6.159703, 0.005775], [8.208085, 4.10996, 4.113232], [8.207758, 6.159703, 6.162975], [10.257359, 4.11014, 6.162975], [10.257359, 6.159703, 4.113412], [8.208085, 4.10996, 8.212718], [8.207905, 6.159703, 10.261993], [10.256858, 4.117975, 10.261491], [10.257359, 6.159703, 8.212538], [8.191831, 8.193193, 0.005775], [8.20007, 10.258219, 2.064459], [10.256858, 8.201432, 2.064459], [10.205953, 10.207314, 0.005775], [8.208085, 8.209446, 4.113232], [8.207905, 10.25872, 6.162975], [10.257359, 8.209266, 6.162975], [10.256858, 10.258219, 4.121247], [8.208085, 8.209446, 8.212718], [8.20007, 10.258219, 10.261491], [10.256858, 8.201432, 10.261491], [10.256858, 10.258219, 8.204704]]}, "relaxed_by_dft_angstrom": {"symbols": ["Br", "Ag", "Ag", "Ag", "Ag", "Ag", "Ag", "Ag", "Ag", "Ag", "Ag", "Ag", "Ag", "Ag", "Ag", "Ag", "Ag", "Ag", "Ag", "Ag", "Ag", "Ag", "Ag", "Ag", "Ag", "Ag", "Ag", "Ag", "Ag", "Ag", "Ag", "Ag", "Ag", "Ag", "Ag", "Ag", "Ag", "Ag", "Ag", "Ag", "Ag", "Ag", "Ag", "Ag", "Ag", "Ag", "Ag", "Ag", "Ag", "Ag", "Ag", "Ag", "Ag", "Ag", "Ag", "Ag", "Ag", "Ag", "Ag", "Ag", "Ag", "Ag", "Ag", "Ag", "Ag", "Ag", "Ag", "Ag", "Ag", "Ag", "Ag", "Ag", "Ag", "Ag", "Ag", "Ag", "Ag", "Ag", "Ag", "Ag", "Ag", "Ag", "Ag", "Ag", "Ag", "Ag", "Ag", "Ag", "Ag", "Ag", "Ag", "Ag", "Ag", "Ag", "Ag", "Ag", "Ag", "Ag", "Ag", "Ag", "Ag", "Ag", "Ag", "Ag", "Ag", "Ag", "Ag", "Ag"], "cell": [[12.3144, 0.0, 0.0], [0.0, 12.3144, 0.0], [0.0, 0.0, 12.3144]], "positions": [[0.001141, 0.002503, 0.005775], [0.001141, 2.112092, 2.115364], [2.11073, 0.002503, 2.115364], [2.11073, 2.112092, 0.005775], [0.001141, 0.002503, 4.120543], [0.001141, 2.059154, 6.162975], [2.057792, 0.002503, 6.162975], [2.059825, 2.061187, 4.121247], [0.001141, 0.002503, 8.205408], [0.001141, 2.112092, 10.210586], [2.11073, 0.002503, 10.210586], [2.059825, 2.061187, 8.204704], [0.001141, 4.117271, 0.005775], [0.001141, 6.159703, 2.062426], [2.059825, 4.117975, 2.064459], [2.057792, 6.159703, 0.005775], [0.001141, 4.126214, 4.129486], [0.001141, 6.159703, 6.162975], [2.059324, 4.11014, 6.162975], [2.059324, 6.159703, 4.113412], [0.001141, 4.126214, 8.196465], [0.001141, 6.159703, 10.263524], [2.059825, 4.117975, 10.261491], [2.059324, 6.159703, 8.212538], [0.001141, 8.202136, 0.005775], [0.001141, 10.207314, 2.115364], [2.059825, 8.201432, 2.064459], [2.11073, 10.207314, 0.005775], [0.001141, 8.193193, 4.129486], [0.001141, 10.260252, 6.162975], [2.059324, 8.209266, 6.162975], [2.059825, 10.258219, 4.121247], [0.001141, 8.193193, 8.196465], [0.001141, 10.207314, 10.210586], [2.059825, 8.201432, 10.261491], [2.059825, 10.258219, 8.204704], [4.115909, 0.002503, 0.005775], [4.116613, 2.061187, 2.064459], [6.158341, 0.002503, 2.062426], [6.158341, 2.059154, 0.005775], [4.124852, 0.002503, 4.129486], [4.108778, 2.060686, 6.162975], [6.158341, 0.002503, 6.162975], [6.158341, 2.060686, 4.113412], [4.124852, 0.002503, 8.196465], [4.116613, 2.061187, 10.261491], [6.158341, 0.002503, 10.263524], [6.158341, 2.060686, 8.212538], [4.124852, 4.126214, 0.005775], [4.108778, 6.159703, 2.063958], [6.158341, 4.11014, 2.063958], [6.158341, 6.159703, 0.005775], [4.108598, 4.10996, 4.113232], [4.108925, 6.159703, 6.162975], [6.158341, 4.110287, 6.162975], [6.158341, 6.159703, 4.113559], [4.108598, 4.10996, 8.212718], [4.108778, 6.159703, 10.261992], [6.158341, 4.11014, 10.261992], [6.158341, 6.159703, 8.212391], [4.124852, 8.193193, 0.005775], [4.116613, 10.258219, 2.064459], [6.158341, 8.209266, 2.063958], [6.158341, 10.260252, 0.005775], [4.108598, 8.209446, 4.113232], [4.108778, 10.25872, 6.162975], [6.158341, 8.209119, 6.162975], [6.158341, 10.25872, 4.113412], [4.108598, 8.209446, 8.212718], [4.116613, 10.258219, 10.261491], [6.158341, 8.209266, 10.261992], [6.158341, 10.25872, 8.212538], [8.200774, 0.002503, 0.005775], [8.20007, 2.061187, 2.064459], [10.205952, 0.002503, 2.115364], [10.205952, 2.112092, 0.005775], [8.191831, 0.002503, 4.129486], [8.207904, 2.060686, 6.162975], [10.25889, 0.002503, 6.162975], [10.256857, 2.061187, 4.121247], [8.191831, 0.002503, 8.196465], [8.20007, 2.061187, 10.261491], [10.205952, 0.002503, 10.210586], [10.256857, 2.061187, 8.204704], [8.191831, 4.126214, 0.005775], [8.207904, 6.159703, 2.063958], [10.256857, 4.117975, 2.064459], [10.25889, 6.159703, 0.005775], [8.208084, 4.10996, 4.113232], [8.207758, 6.159703, 6.162975], [10.257359, 4.11014, 6.162975], [10.257359, 6.159703, 4.113412], [8.208084, 4.10996, 8.212718], [8.207904, 6.159703, 10.261992], [10.256857, 4.117975, 10.261491], [10.257359, 6.159703, 8.212538], [8.191831, 8.193193, 0.005775], [8.20007, 10.258219, 2.064459], [10.256857, 8.201432, 2.064459], [10.205952, 10.207314, 0.005775], [8.208084, 8.209446, 4.113232], [8.207904, 10.25872, 6.162975], [10.257359, 8.209266, 6.162975], [10.256857, 10.258219, 4.121247], [8.208084, 8.209446, 8.212718], [8.20007, 10.258219, 10.261491], [10.256857, 8.201432, 10.261491], [10.256857, 10.258219, 8.204704]]}}, {"cell": "clean Σ5(210) tilt boundary", "dft_version": "0.2.0", "k_mesh": [4, 4, 2], "energy_eV": -669141.2362920506, "stress_GPa": [[1.3057, 0.0132, -0.051], [0.0132, 1.2014, -0.0034], [-0.051, -0.0034, -0.1308]], "total_site_moment_bohr_magnetons": 0.0, "start_made_by": "relaxation in the learned potential PET-OMat", "start_angstrom": {"symbols": ["Ag", "Ag", "Ag", "Ag", "Ag", "Ag", "Ag", "Ag", "Ag", "Ag", "Ag", "Ag", "Ag", "Ag", "Ag", "Ag", "Ag", "Ag", "Ag", "Ag", "Ag", "Ag", "Ag", "Ag", "Ag", "Ag", "Ag", "Ag", "Ag", "Ag", "Ag", "Ag", "Ag", "Ag", "Ag", "Ag", "Ag", "Ag", "Ag", "Ag", "Ag", "Ag", "Ag", "Ag", "Ag", "Ag", "Ag", "Ag", "Ag", "Ag", "Ag", "Ag", "Ag", "Ag", "Ag", "Ag", "Ag", "Ag", "Ag", "Ag", "Ag", "Ag", "Ag", "Ag", "Ag", "Ag", "Ag", "Ag", "Ag", "Ag", "Ag", "Ag", "Ag", "Ag", "Ag", "Ag", "Ag", "Ag", "Ag", "Ag", "Ag", "Ag", "Ag", "Ag", "Ag", "Ag", "Ag", "Ag"], "cell": [[8.2096, 0.0, 0.0], [0.0, 9.178612, 0.0], [-2.086607, -0.99435, 21.018016]], "positions": [[4.089024, 8.256293, 16.627989], [6.142003, 0.903099, 17.234686], [4.088238, 2.681106, 18.264628], [4.086568, -0.025591, 19.234458], [6.138613, 1.785437, 20.091038], [6.138216, -0.969937, 21.029287], [2.067226, 1.858345, 0.949521], [4.119271, 3.669373, 1.806101], [4.117601, 0.962676, 2.775931], [2.063837, 2.740683, 3.805873], [2.064415, -0.023205, 4.41257], [4.09485, 1.889257, 15.314004], [6.152598, 3.696164, 14.006377], [2.047159, 0.931087, 13.394127], [4.10083, 2.707846, 12.372194], [4.102263, 0.012988, 11.399989], [2.05052, 1.821891, 10.520279], [4.103576, 3.630794, 9.64057], [4.10501, 0.935936, 8.668365], [6.158681, 2.712695, 7.646432], [2.053241, -0.052382, 7.034182], [4.11099, 1.754525, 5.726555], [6.141424, 3.666987, 16.627989], [-0.015197, 5.492405, 17.234686], [6.140638, 7.270412, 18.264628], [6.138968, 4.563715, 19.234458], [-0.018587, 6.374743, 20.091038], [-0.018984, 3.619369, 21.029287], [4.119626, 6.447651, 0.949521], [6.171671, 8.258678, 1.806101], [6.170001, 5.551982, 2.775931], [4.116237, 7.329989, 3.805873], [4.116815, 4.566101, 4.41257], [6.14725, 6.478562, 15.314004], [-0.004602, 8.28547, 14.006377], [4.099559, 5.520393, 13.394127], [6.15323, 7.297152, 12.372194], [6.154663, 4.602294, 11.399989], [4.10292, 6.411197, 10.520279], [6.155976, 8.2201, 9.64057], [6.15741, 5.525242, 8.668365], [0.001481, 7.302001, 7.646432], [4.105641, 4.536924, 7.034182], [6.16339, 6.343831, 5.726555], [-0.015776, 8.256293, 16.627989], [2.037203, 0.903099, 17.234686], [-0.016562, 2.681106, 18.264628], [-0.018232, -0.025591, 19.234458], [2.033813, 1.785437, 20.091038], [2.033416, -0.969937, 21.029287], [6.172026, 1.858345, 0.949521], [0.014471, 3.669373, 1.806101], [0.012801, 0.962676, 2.775931], [6.168637, 2.740683, 3.805873], [6.169215, -0.023205, 4.41257], [-0.00995, 1.889257, 15.314004], [2.047798, 3.696164, 14.006377], [6.151959, 0.931087, 13.394127], [-0.00397, 2.707846, 12.372194], [-0.002537, 0.012988, 11.399989], [6.15532, 1.821891, 10.520279], [-0.001224, 3.630794, 9.64057], [0.00021, 0.935936, 8.668365], [2.053881, 2.712695, 7.646432], [6.158041, -0.052382, 7.034182], [0.00619, 1.754525, 5.726555], [2.036624, 3.666987, 16.627989], [4.089603, 5.492405, 17.234686], [2.035838, 7.270412, 18.264628], [2.034168, 4.563715, 19.234458], [4.086213, 6.374743, 20.091038], [4.085816, 3.619369, 21.029287], [0.014826, 6.447651, 0.949521], [2.066871, 8.258678, 1.806101], [2.065201, 5.551982, 2.775931], [0.011437, 7.329989, 3.805873], [0.012015, 4.566101, 4.41257], [2.04245, 6.478562, 15.314004], [4.100198, 8.28547, 14.006377], [-0.005241, 5.520393, 13.394127], [2.04843, 7.297152, 12.372194], [2.049863, 4.602294, 11.399989], [-0.00188, 6.411197, 10.520279], [2.051176, 8.2201, 9.64057], [2.05261, 5.525242, 8.668365], [4.106281, 7.302001, 7.646432], [0.000841, 4.536924, 7.034182], [2.05859, 6.343831, 5.726555]]}, "relaxed_by_dft_angstrom": {"symbols": ["Ag", "Ag", "Ag", "Ag", "Ag", "Ag", "Ag", "Ag", "Ag", "Ag", "Ag", "Ag", "Ag", "Ag", "Ag", "Ag", "Ag", "Ag", "Ag", "Ag", "Ag", "Ag", "Ag", "Ag", "Ag", "Ag", "Ag", "Ag", "Ag", "Ag", "Ag", "Ag", "Ag", "Ag", "Ag", "Ag", "Ag", "Ag", "Ag", "Ag", "Ag", "Ag", "Ag", "Ag", "Ag", "Ag", "Ag", "Ag", "Ag", "Ag", "Ag", "Ag", "Ag", "Ag", "Ag", "Ag", "Ag", "Ag", "Ag", "Ag", "Ag", "Ag", "Ag", "Ag", "Ag", "Ag", "Ag", "Ag", "Ag", "Ag", "Ag", "Ag", "Ag", "Ag", "Ag", "Ag", "Ag", "Ag", "Ag", "Ag", "Ag", "Ag", "Ag", "Ag", "Ag", "Ag", "Ag", "Ag"], "cell": [[8.2096, 0.0, 0.0], [0.0, 9.178612, 0.0], [-2.086607, -0.99435, 21.018016]], "positions": [[4.089024, 8.256293, 16.627989], [6.142003, 0.903099, 17.234686], [4.088238, 2.681106, 18.264628], [4.086568, -0.025591, 19.234458], [6.138613, 1.785437, 20.091038], [6.138216, -0.969937, 21.029287], [2.067226, 1.858345, 0.949521], [4.119271, 3.669373, 1.806101], [4.117601, 0.962676, 2.775931], [2.063837, 2.740683, 3.805873], [2.064415, -0.023205, 4.41257], [4.09485, 1.889257, 15.314004], [6.152598, 3.696164, 14.006377], [2.047159, 0.931087, 13.394127], [4.10083, 2.707846, 12.372194], [4.102263, 0.012988, 11.399989], [2.05052, 1.821891, 10.520279], [4.103576, 3.630794, 9.64057], [4.10501, 0.935936, 8.668365], [6.158681, 2.712695, 7.646432], [2.053241, -0.052382, 7.034182], [4.11099, 1.754525, 5.726555], [6.141424, 3.666987, 16.627989], [-0.015197, 5.492405, 17.234686], [6.140638, 7.270412, 18.264628], [6.138968, 4.563715, 19.234458], [-0.018587, 6.374743, 20.091038], [-0.018984, 3.619369, 21.029287], [4.119626, 6.447651, 0.949521], [6.171671, 8.258679, 1.806101], [6.170001, 5.551982, 2.775931], [4.116237, 7.329989, 3.805873], [4.116815, 4.566101, 4.41257], [6.14725, 6.478563, 15.314004], [-0.004602, 8.28547, 14.006377], [4.099559, 5.520393, 13.394127], [6.15323, 7.297152, 12.372194], [6.154663, 4.602294, 11.399989], [4.10292, 6.411197, 10.520279], [6.155976, 8.2201, 9.64057], [6.15741, 5.525242, 8.668365], [0.001481, 7.302001, 7.646432], [4.105641, 4.536924, 7.034182], [6.16339, 6.343831, 5.726555], [-0.015776, 8.256293, 16.627989], [2.037203, 0.903099, 17.234686], [-0.016562, 2.681106, 18.264628], [-0.018232, -0.025591, 19.234458], [2.033813, 1.785437, 20.091038], [2.033416, -0.969937, 21.029287], [6.172026, 1.858345, 0.949521], [0.014471, 3.669373, 1.806101], [0.012801, 0.962676, 2.775931], [6.168637, 2.740683, 3.805873], [6.169215, -0.023205, 4.41257], [-0.00995, 1.889257, 15.314004], [2.047798, 3.696164, 14.006377], [6.151959, 0.931087, 13.394127], [-0.00397, 2.707846, 12.372194], [-0.002537, 0.012988, 11.399989], [6.15532, 1.821891, 10.520279], [-0.001224, 3.630794, 9.64057], [0.00021, 0.935936, 8.668365], [2.053881, 2.712695, 7.646432], [6.158041, -0.052382, 7.034182], [0.00619, 1.754525, 5.726555], [2.036624, 3.666987, 16.627989], [4.089603, 5.492405, 17.234686], [2.035838, 7.270412, 18.264628], [2.034168, 4.563715, 19.234458], [4.086213, 6.374743, 20.091038], [4.085816, 3.619369, 21.029287], [0.014826, 6.447651, 0.949521], [2.066871, 8.258679, 1.806101], [2.065201, 5.551982, 2.775931], [0.011437, 7.329989, 3.805873], [0.012015, 4.566101, 4.41257], [2.04245, 6.478563, 15.314004], [4.100198, 8.28547, 14.006377], [-0.005241, 5.520393, 13.394127], [2.04843, 7.297152, 12.372194], [2.049863, 4.602294, 11.399989], [-0.00188, 6.411197, 10.520279], [2.051176, 8.2201, 9.64057], [2.05261, 5.525242, 8.668365], [4.106281, 7.302001, 7.646432], [0.000841, 4.536924, 7.034182], [2.05859, 6.343831, 5.726555]]}}, {"cell": "Σ5(210) tilt boundary with one Br", "site": "in place of one Ag, 0.3 Å from site 1, with like sites only 2.62 Å apart, 10 neighbours at 2.60–3.39 Å and the next at 3.86", "energy_from_the_grain_eV": -0.695, "k_mesh": [4, 4, 2], "energy_eV": -664330.279521659, "stress_GPa": [[0.6951, 0.0044, -0.0357], [0.0044, 0.427, -0.0944], [-0.0357, -0.0944, -0.6798]], "total_site_moment_bohr_magnetons": 0.0, "start_made_by": "relaxation in the learned potential PET-OMat", "start_angstrom": {"symbols": ["Ag", "Ag", "Ag", "Ag", "Ag", "Ag", "Ag", "Ag", "Ag", "Ag", "Ag", "Ag", "Ag", "Ag", "Ag", "Ag", "Ag", "Ag", "Ag", "Ag", "Ag", "Ag", "Ag", "Ag", "Ag", "Ag", "Ag", "Ag", "Ag", "Ag", "Ag", "Ag", "Ag", "Ag", "Ag", "Ag", "Ag", "Ag", "Ag", "Ag", "Ag", "Ag", "Ag", "Ag", "Br", "Ag", "Ag", "Ag", "Ag", "Ag", "Ag", "Ag", "Ag", "Ag", "Ag", "Ag", "Ag", "Ag", "Ag", "Ag", "Ag", "Ag", "Ag", "Ag", "Ag", "Ag", "Ag", "Ag", "Ag", "Ag", "Ag", "Ag", "Ag", "Ag", "Ag", "Ag", "Ag", "Ag", "Ag", "Ag", "Ag", "Ag", "Ag", "Ag", "Ag", "Ag", "Ag", "Ag"], "cell": [[8.2096, 0.0, 0.0], [0.0, 9.178612, 0.0], [-2.086607, -0.99435, 21.018016]], "positions": [[4.083721, 8.298781, 16.626976], [6.053339, 1.036295, 17.33499], [4.085908, 2.792944, 18.337192], [4.084467, 0.031382, 19.257117], [6.139969, 1.861495, 20.134631], [6.1347, -0.899506, 21.054117], [2.065845, 1.929848, 1.003992], [4.122407, 3.736149, 1.834356], [4.120524, 1.030564, 2.793638], [2.062875, 2.810375, 3.8471], [2.064194, 0.047928, 4.416094], [4.096796, 1.824893, 15.301941], [6.086111, 3.605426, 13.99266], [2.031686, 0.846273, 13.376271], [4.102933, 2.596545, 12.32662], [4.105063, -0.0847, 11.377917], [2.046964, 1.733329, 10.503824], [4.104876, 3.547686, 9.624443], [4.104734, 0.860794, 8.663123], [6.158281, 2.647183, 7.648077], [2.053968, -0.114558, 7.026145], [4.111819, 1.746836, 5.737339], [6.110292, 3.74838, 16.636251], [-0.02009, 5.53457, 17.248893], [6.133024, 7.325628, 18.309263], [6.149382, 4.636189, 19.262626], [-0.019876, 6.4377, 20.11898], [-0.020429, 3.687739, 21.07143], [4.116864, 6.514536, 0.986003], [6.169485, 8.326112, 1.826628], [6.168859, 5.62208, 2.802204], [4.115575, 7.399111, 3.842014], [4.116171, 4.635148, 4.427926], [5.990214, 6.304642, 15.241978], [-4.5e-05, 8.115131, 13.942345], [4.101326, 5.432251, 13.243045], [6.152642, 7.208026, 12.343516], [6.163791, 4.508967, 11.371381], [4.105037, 6.334382, 10.468977], [6.165963, 8.141767, 9.62175], [6.164139, 5.455671, 8.654928], [0.002214, 7.236377, 7.641445], [4.105096, 4.474213, 7.037986], [6.166784, 6.338031, 5.735155], [-0.019911, 8.51133, 16.490106], [2.118991, 1.040585, 17.32968], [-0.01772, 2.770525, 18.296332], [-0.019263, 0.05495, 19.316501], [2.03008, 1.861325, 20.133673], [2.033925, -0.899549, 21.053782], [6.169942, 1.927961, 0.975857], [0.008365, 3.736156, 1.833543], [0.008198, 1.030833, 2.793436], [6.168733, 2.809868, 3.846653], [6.168342, 0.044302, 4.420374], [-0.008283, 2.20898, 15.295402], [2.117836, 3.60346, 13.995164], [6.173721, 0.847525, 13.375592], [-0.001447, 2.62592, 12.368671], [-0.000323, -0.07133, 11.392088], [6.162445, 1.733525, 10.503367], [0.000735, 3.547283, 9.632894], [0.001774, 0.863118, 8.660336], [2.055194, 2.646629, 7.647151], [6.157382, -0.113781, 7.030856], [0.006475, 1.74315, 5.737135], [2.063478, 3.755971, 16.637987], [4.088436, 5.569833, 17.326975], [2.037356, 7.324452, 18.308171], [2.021472, 4.636693, 19.263763], [4.084971, 6.43991, 20.137983], [4.084141, 3.698338, 21.068724], [0.014787, 6.514389, 0.985037], [2.065964, 8.323177, 1.825554], [2.065581, 5.621548, 2.800718], [0.011294, 7.401052, 3.835775], [0.01189, 4.636932, 4.424246], [2.201291, 6.308425, 15.237645], [4.103477, 8.209712, 13.992769], [-0.002931, 5.37568, 13.398451], [2.054852, 7.208959, 12.341127], [2.044266, 4.508466, 11.372364], [0.000206, 6.325307, 10.513986], [2.045215, 8.142298, 9.619339], [2.047161, 5.455698, 8.655094], [4.106405, 7.238337, 7.634494], [0.000468, 4.464183, 7.033694], [2.055662, 6.336534, 5.734062]]}, "relaxed_by_dft_angstrom": {"symbols": ["Ag", "Ag", "Ag", "Ag", "Ag", "Ag", "Ag", "Ag", "Ag", "Ag", "Ag", "Ag", "Ag", "Ag", "Ag", "Ag", "Ag", "Ag", "Ag", "Ag", "Ag", "Ag", "Ag", "Ag", "Ag", "Ag", "Ag", "Ag", "Ag", "Ag", "Ag", "Ag", "Ag", "Ag", "Ag", "Ag", "Ag", "Ag", "Ag", "Ag", "Ag", "Ag", "Ag", "Ag", "Br", "Ag", "Ag", "Ag", "Ag", "Ag", "Ag", "Ag", "Ag", "Ag", "Ag", "Ag", "Ag", "Ag", "Ag", "Ag", "Ag", "Ag", "Ag", "Ag", "Ag", "Ag", "Ag", "Ag", "Ag", "Ag", "Ag", "Ag", "Ag", "Ag", "Ag", "Ag", "Ag", "Ag", "Ag", "Ag", "Ag", "Ag", "Ag", "Ag", "Ag", "Ag", "Ag", "Ag"], "cell": [[8.2096, 0.0, 0.0], [0.0, 9.178612, 0.0], [-2.086607, -0.99435, 21.018016]], "positions": [[4.086275, 8.293113, 16.620823], [6.044578, 1.035285, 17.330342], [4.085201, 2.795825, 18.330211], [4.08334, 0.023205, 19.255955], [6.139487, 1.855981, 20.131318], [6.133562, -0.902729, 21.059436], [2.064915, 1.932878, 1.014184], [4.126137, 3.73757, 1.834548], [4.122361, 1.035946, 2.798716], [2.063611, 2.821381, 3.856601], [2.064395, 0.058381, 4.419267], [4.096902, 1.822013, 15.296446], [6.092264, 3.594781, 13.991915], [2.027358, 0.838416, 13.385234], [4.103499, 2.592821, 12.328924], [4.103468, -0.087176, 11.376123], [2.049665, 1.729502, 10.507484], [4.105073, 3.546698, 9.625741], [4.104083, 0.863672, 8.657464], [6.159125, 2.654472, 7.638359], [2.053253, -0.107257, 7.02304], [4.109126, 1.766873, 5.732384], [6.118446, 3.745237, 16.629866], [-0.020815, 5.525662, 17.252845], [6.128701, 7.318724, 18.310298], [6.14863, 4.631862, 19.260712], [-0.020068, 6.43305, 20.12253], [-0.019706, 3.686301, 21.071092], [4.11782, 6.513112, 0.990107], [6.169903, 8.324459, 1.831037], [6.169005, 5.627007, 2.809449], [4.116489, 7.412681, 3.85546], [4.112349, 4.647308, 4.429749], [5.995178, 6.287732, 15.240137], [0.000729, 8.09533, 13.944868], [4.102765, 5.419885, 13.256162], [6.151506, 7.204693, 12.340436], [6.163566, 4.510886, 11.368257], [4.101824, 6.334053, 10.468055], [6.16612, 8.140992, 9.62256], [6.161584, 5.459113, 8.649801], [0.002422, 7.24598, 7.629453], [4.106619, 4.479724, 7.033633], [6.168396, 6.351068, 5.733583], [-0.019742, 8.519924, 16.505179], [2.128367, 1.039854, 17.321845], [-0.017811, 2.764019, 18.295451], [-0.020342, 0.048787, 19.333354], [2.029259, 1.856655, 20.131206], [2.033972, -0.901816, 21.059492], [6.170368, 1.925918, 0.982194], [0.004291, 3.738367, 1.832547], [0.006799, 1.03429, 2.797457], [6.168595, 2.823485, 3.863047], [6.16846, 0.05683, 4.425555], [-0.00713, 2.197321, 15.287489], [2.113089, 3.592738, 13.995333], [6.178799, 0.837976, 13.385025], [-0.002795, 2.623889, 12.362263], [-0.000691, -0.073784, 11.394196], [6.159726, 1.729365, 10.504956], [0.000232, 3.54491, 9.631766], [0.00249, 0.862538, 8.660558], [2.054532, 2.654879, 7.638528], [6.158156, -0.10623, 7.030044], [0.010473, 1.757245, 5.734902], [2.055135, 3.753778, 16.632216], [4.088966, 5.566749, 17.306106], [2.042279, 7.317938, 18.309343], [2.021298, 4.632715, 19.26425], [4.084813, 6.434735, 20.137312], [4.083684, 3.692708, 21.067764], [0.013198, 6.512438, 0.986869], [2.065772, 8.322726, 1.829921], [2.064698, 5.628626, 2.801048], [0.011744, 7.414285, 3.849463], [0.016036, 4.64743, 4.425724], [2.196067, 6.290124, 15.232307], [4.103478, 8.203654, 13.991834], [-0.002473, 5.364682, 13.394064], [2.055717, 7.206665, 12.338394], [2.043982, 4.509106, 11.368219], [0.002234, 6.323588, 10.503026], [2.044005, 8.143652, 9.620136], [2.048426, 5.457354, 8.647761], [4.105991, 7.24887, 7.625115], [-5.8e-05, 4.472358, 7.028785], [2.055005, 6.35342, 5.73319]]}}, {"cell": "Σ5(210) tilt boundary with one Br", "site": "in place of one Ag, 0.2 Å from site 3, 12 neighbours at 3.02–3.20 Å and the next at 4.10", "energy_from_the_grain_eV": -0.604, "k_mesh": [4, 4, 2], "energy_eV": -664330.1797382401, "stress_GPa": [[0.6068, 0.0042, -0.036], [0.0042, 0.5681, -0.0003], [-0.036, -0.0003, -0.8289]], "total_site_moment_bohr_magnetons": 0.0, "start_made_by": "relaxation in the learned potential PET-OMat", "start_angstrom": {"symbols": ["Ag", "Ag", "Ag", "Ag", "Ag", "Ag", "Ag", "Ag", "Ag", "Ag", "Ag", "Ag", "Ag", "Ag", "Ag", "Ag", "Ag", "Ag", "Ag", "Ag", "Ag", "Ag", "Ag", "Ag", "Ag", "Ag", "Ag", "Ag", "Ag", "Ag", "Ag", "Ag", "Ag", "Ag", "Ag", "Ag", "Ag", "Ag", "Ag", "Ag", "Ag", "Ag", "Ag", "Ag", "Ag", "Ag", "Ag", "Ag", "Ag", "Ag", "Ag", "Ag", "Ag", "Ag", "Ag", "Br", "Ag", "Ag", "Ag", "Ag", "Ag", "Ag", "Ag", "Ag", "Ag", "Ag", "Ag", "Ag", "Ag", "Ag", "Ag", "Ag", "Ag", "Ag", "Ag", "Ag", "Ag", "Ag", "Ag", "Ag", "Ag", "Ag", "Ag", "Ag", "Ag", "Ag", "Ag", "Ag"], "cell": [[8.2096, 0.0, 0.0], [0.0, 9.178612, 0.0], [-2.086607, -0.99435, 21.018016]], "positions": [[4.084615, 8.270512, 16.633452], [6.102628, 0.887761, 17.387232], [4.086346, 2.686409, 18.319876], [4.085367, -0.046141, 19.285067], [6.139322, 1.792535, 20.142377], [6.140108, -0.970218, 21.055735], [2.066349, 1.867221, 0.980663], [4.118065, 3.682179, 1.833312], [4.116828, 0.979054, 2.789356], [2.064443, 2.763331, 3.832578], [2.063992, -0.00124, 4.416546], [4.093863, 1.850708, 15.319042], [6.095431, 3.712151, 13.995303], [2.090146, 0.915008, 13.247717], [4.103432, 2.711706, 12.330173], [4.104242, -0.007447, 11.356308], [2.049804, 1.828238, 10.476693], [4.105119, 3.637215, 9.620694], [4.10613, 0.945467, 8.650652], [6.160839, 2.724601, 7.625204], [2.057416, -0.04259, 7.030905], [4.112118, 1.766152, 5.726649], [6.081258, 3.683171, 16.653589], [-0.017016, 5.459862, 17.265611], [6.13008, 7.262843, 18.290015], [6.133771, 4.5657, 19.265547], [-0.019857, 6.377101, 20.11336], [-0.01997, 3.638907, 21.085141], [4.1187, 6.459068, 0.973605], [6.170076, 8.269128, 1.823125], [6.167873, 5.575024, 2.795787], [4.115668, 7.352945, 3.825055], [4.12008, 4.589043, 4.42127], [6.151283, 6.454403, 15.320808], [-0.001628, 8.204524, 13.987506], [4.102703, 5.553173, 13.383218], [6.14967, 7.290091, 12.35486], [6.154174, 4.601964, 11.383873], [4.10473, 6.404753, 10.504438], [6.161218, 8.215329, 9.623234], [6.159013, 5.531177, 8.659701], [0.002001, 7.316533, 7.637312], [4.105137, 4.549422, 7.031686], [6.165032, 6.360697, 5.731381], [-0.018058, 8.175932, 16.655548], [2.069623, 0.887714, 17.389991], [-0.01984, 2.730908, 18.356325], [-0.019554, -0.026765, 19.259506], [2.03079, 1.793555, 20.143364], [2.028944, -0.969399, 21.056255], [6.170439, 1.866549, 0.978571], [0.012738, 3.681291, 1.830089], [0.012669, 0.979385, 2.787622], [6.167291, 2.761236, 3.822177], [6.169384, -0.001287, 4.416291], [-0.008626, 1.735678, 15.3127], [2.110314, 3.713862, 13.99541], [6.114816, 0.915155, 13.247688], [-0.000728, 2.756047, 12.297055], [-0.000485, 0.010182, 11.383461], [6.16005, 1.828302, 10.476789], [0.000451, 3.641761, 9.600531], [0.000788, 0.939752, 8.647449], [2.051962, 2.724199, 7.625601], [6.154249, -0.043115, 7.030501], [0.004654, 1.764011, 5.720722], [2.090081, 3.681186, 16.653695], [4.086291, 5.523812, 17.252475], [2.042074, 7.262833, 18.291247], [2.037, 4.565339, 19.265097], [4.0851, 6.368926, 20.117632], [4.084291, 3.628955, 21.067424], [0.012837, 6.458062, 0.974538], [2.065453, 8.270662, 1.82195], [2.06606, 5.575499, 2.80338], [0.011346, 7.35322, 3.822015], [0.008372, 4.588152, 4.414281], [2.038461, 6.454704, 15.320108], [4.103886, 8.296678, 14.00754], [-0.003101, 5.487323, 13.379572], [2.058128, 7.289477, 12.355328], [2.054689, 4.6025, 11.38347], [-0.000423, 6.410215, 10.508403], [2.049047, 8.215954, 9.623509], [2.052602, 5.531553, 8.659885], [4.106471, 7.308972, 7.635247], [0.000839, 4.55654, 7.02225], [2.056267, 6.358306, 5.731511]]}, "relaxed_by_dft_angstrom": {"symbols": ["Ag", "Ag", "Ag", "Ag", "Ag", "Ag", "Ag", "Ag", "Ag", "Ag", "Ag", "Ag", "Ag", "Ag", "Ag", "Ag", "Ag", "Ag", "Ag", "Ag", "Ag", "Ag", "Ag", "Ag", "Ag", "Ag", "Ag", "Ag", "Ag", "Ag", "Ag", "Ag", "Ag", "Ag", "Ag", "Ag", "Ag", "Ag", "Ag", "Ag", "Ag", "Ag", "Ag", "Ag", "Ag", "Ag", "Ag", "Ag", "Ag", "Ag", "Ag", "Ag", "Ag", "Ag", "Ag", "Br", "Ag", "Ag", "Ag", "Ag", "Ag", "Ag", "Ag", "Ag", "Ag", "Ag", "Ag", "Ag", "Ag", "Ag", "Ag", "Ag", "Ag", "Ag", "Ag", "Ag", "Ag", "Ag", "Ag", "Ag", "Ag", "Ag", "Ag", "Ag", "Ag", "Ag", "Ag", "Ag"], "cell": [[8.2096, 0.0, 0.0], [0.0, 9.178612, 0.0], [-2.086607, -0.99435, 21.018016]], "positions": [[4.084615, 8.270512, 16.633452], [6.102628, 0.887761, 17.387232], [4.086346, 2.686409, 18.319876], [4.085367, -0.046141, 19.285067], [6.139322, 1.792535, 20.142377], [6.140108, -0.970218, 21.055735], [2.066349, 1.867221, 0.980663], [4.118065, 3.682179, 1.833312], [4.116828, 0.979054, 2.789356], [2.064443, 2.763331, 3.832578], [2.063992, -0.00124, 4.416546], [4.093863, 1.850708, 15.319042], [6.095431, 3.712151, 13.995303], [2.090146, 0.915008, 13.247717], [4.103432, 2.711706, 12.330173], [4.104242, -0.007447, 11.356308], [2.049804, 1.828238, 10.476693], [4.105119, 3.637215, 9.620694], [4.10613, 0.945467, 8.650652], [6.160839, 2.724601, 7.625204], [2.057416, -0.04259, 7.030905], [4.112118, 1.766152, 5.726649], [6.081258, 3.683171, 16.653589], [-0.017016, 5.459862, 17.265611], [6.13008, 7.262843, 18.290015], [6.133771, 4.5657, 19.265547], [-0.019857, 6.377101, 20.11336], [-0.01997, 3.638907, 21.085141], [4.1187, 6.459068, 0.973605], [6.170076, 8.269128, 1.823125], [6.167873, 5.575024, 2.795787], [4.115668, 7.352945, 3.825055], [4.12008, 4.589043, 4.42127], [6.151283, 6.454403, 15.320808], [-0.001628, 8.204524, 13.987506], [4.102703, 5.553173, 13.383218], [6.14967, 7.290091, 12.35486], [6.154174, 4.601964, 11.383873], [4.10473, 6.404753, 10.504438], [6.161218, 8.215329, 9.623234], [6.159013, 5.531177, 8.659701], [0.002001, 7.316533, 7.637312], [4.105137, 4.549422, 7.031686], [6.165032, 6.360697, 5.731381], [-0.018058, 8.175932, 16.655548], [2.069623, 0.887714, 17.389991], [-0.01984, 2.730908, 18.356325], [-0.019554, -0.026765, 19.259506], [2.03079, 1.793555, 20.143364], [2.028944, -0.969399, 21.056255], [6.170439, 1.866549, 0.978571], [0.012738, 3.681291, 1.830089], [0.012669, 0.979385, 2.787622], [6.167291, 2.761236, 3.822177], [6.169384, -0.001287, 4.416291], [-0.008626, 1.735678, 15.3127], [2.110314, 3.713862, 13.99541], [6.114816, 0.915155, 13.247688], [-0.000728, 2.756047, 12.297055], [-0.000485, 0.010182, 11.383461], [6.16005, 1.828302, 10.476789], [0.000451, 3.641761, 9.600531], [0.000788, 0.939752, 8.647449], [2.051962, 2.724199, 7.625601], [6.154249, -0.043115, 7.030501], [0.004654, 1.764011, 5.720722], [2.090081, 3.681186, 16.653695], [4.086291, 5.523812, 17.252475], [2.042074, 7.262833, 18.291247], [2.037, 4.565339, 19.265097], [4.0851, 6.368926, 20.117632], [4.084291, 3.628955, 21.067424], [0.012837, 6.458062, 0.974538], [2.065453, 8.270662, 1.82195], [2.06606, 5.575499, 2.80338], [0.011346, 7.35322, 3.822015], [0.008372, 4.588152, 4.414281], [2.038461, 6.454704, 15.320108], [4.103886, 8.296678, 14.00754], [-0.003101, 5.487323, 13.379572], [2.058128, 7.289477, 12.355328], [2.054689, 4.6025, 11.38347], [-0.000423, 6.410215, 10.508403], [2.049047, 8.215954, 9.623509], [2.052602, 5.531553, 8.659885], [4.106471, 7.308972, 7.635247], [0.000839, 4.55654, 7.02225], [2.056267, 6.358306, 5.731511]]}}, {"cell": "Σ5(210) tilt boundary with one Br", "site": "in place of one Ag, 0.7 Å from site 2, 5 neighbours at 2.83–2.90 Å and the next at 3.24", "energy_from_the_grain_eV": -0.558, "k_mesh": [4, 4, 2], "energy_eV": -664330.1465128964, "stress_GPa": [[0.6104, 0.0076, -0.0417], [0.0076, 0.558, -0.1626], [-0.0417, -0.1626, -0.5938]], "total_site_moment_bohr_magnetons": 0.0, "start_made_by": "relaxation in the learned potential PET-OMat", "start_angstrom": {"symbols": ["Ag", "Ag", "Ag", "Ag", "Ag", "Ag", "Ag", "Ag", "Ag", "Ag", "Ag", "Ag", "Ag", "Ag", "Ag", "Ag", "Ag", "Ag", "Ag", "Ag", "Ag", "Ag", "Ag", "Ag", "Ag", "Ag", "Ag", "Ag", "Ag", "Ag", "Ag", "Ag", "Ag", "Ag", "Ag", "Ag", "Ag", "Ag", "Ag", "Ag", "Ag", "Ag", "Ag", "Ag", "Ag", "Ag", "Ag", "Ag", "Ag", "Ag", "Ag", "Ag", "Ag", "Ag", "Ag", "Ag", "Ag", "Br", "Ag", "Ag", "Ag", "Ag", "Ag", "Ag", "Ag", "Ag", "Ag", "Ag", "Ag", "Ag", "Ag", "Ag", "Ag", "Ag", "Ag", "Ag", "Ag", "Ag", "Ag", "Ag", "Ag", "Ag", "Ag", "Ag", "Ag", "Ag", "Ag", "Ag"], "cell": [[8.2096, 0.0, 0.0], [0.0, 9.178612, 0.0], [-2.086607, -0.99435, 21.018016]], "positions": [[4.076775, 8.359512, 16.607076], [6.139718, 1.000018, 17.350265], [4.082803, 2.798685, 18.312335], [4.083923, 0.062593, 19.236575], [6.139587, 1.882753, 20.130755], [6.137276, -0.882677, 21.025086], [2.0673, 1.941197, 0.95971], [4.11853, 3.751017, 1.820833], [4.119305, 1.039724, 2.770815], [2.064222, 2.816571, 3.824174], [2.065309, 0.051822, 4.394011], [3.973268, 2.047387, 15.458067], [6.151369, 3.681027, 14.007521], [2.048458, 0.827343, 13.404914], [4.103332, 2.618335, 12.334119], [4.083066, -0.103828, 11.359917], [2.05173, 1.709525, 10.520974], [4.103679, 3.524265, 9.616809], [4.103612, 0.840873, 8.647698], [6.15786, 2.627551, 7.601798], [2.052304, -0.130437, 7.003907], [4.103162, 1.734582, 5.719848], [6.139278, 3.755207, 16.655509], [-0.021582, 5.596286, 17.253406], [6.139939, 7.365665, 18.245806], [6.139317, 4.668348, 19.261367], [-0.02178, 6.4677, 20.0979], [-0.019077, 3.715631, 21.053141], [4.119747, 6.53755, 0.969055], [6.170122, 8.341512, 1.806732], [6.169755, 5.63317, 2.784784], [4.117596, 7.407224, 3.827633], [4.116775, 4.641527, 4.414743], [6.145332, 6.397639, 15.309467], [0.053099, 8.076558, 13.970487], [4.077487, 5.385446, 13.347752], [6.154703, 7.135159, 12.331698], [6.155158, 4.466007, 11.3573], [4.108946, 6.311961, 10.488195], [6.157254, 8.122338, 9.623477], [6.157245, 5.433828, 8.636523], [0.003177, 7.212767, 7.619612], [4.093821, 4.447455, 7.024478], [6.163662, 6.324033, 5.718378], [-0.007922, 8.359325, 16.607539], [2.035407, 0.994376, 17.318703], [-0.012743, 2.798969, 18.310579], [-0.015028, 0.062601, 19.236692], [2.033376, 1.880694, 20.123529], [2.034257, -0.883069, 21.023747], [6.171611, 1.94196, 0.958721], [0.014379, 3.751165, 1.822405], [0.01104, 1.039396, 2.773255], [6.168466, 2.816404, 3.825555], [6.168533, 0.054583, 4.406871], [0.109462, 2.053181, 15.453555], [2.049659, 3.592062, 13.996751], [6.1534, 0.779055, 13.950582], [-0.004354, 2.619742, 12.335153], [0.018377, -0.102365, 11.360981], [6.156009, 1.709355, 10.468807], [-0.000627, 3.524289, 9.617718], [0.001727, 0.842377, 8.648547], [2.053561, 2.6204, 7.657439], [6.157954, -0.143148, 7.020242], [0.014587, 1.736021, 5.720234], [2.037477, 3.808427, 16.645248], [4.094919, 5.597479, 17.256906], [2.035181, 7.356726, 18.265479], [2.033988, 4.66754, 19.260039], [4.089136, 6.468117, 20.100811], [4.08537, 3.714713, 21.053426], [0.013637, 6.539004, 0.971518], [2.067417, 8.341001, 1.799255], [2.065213, 5.635335, 2.784763], [0.010362, 7.408578, 3.827264], [0.012264, 4.641745, 4.415186], [2.044204, 6.467912, 15.322589], [4.043338, 8.077288, 13.97008], [0.019185, 5.384056, 13.352088], [2.048827, 7.189476, 12.302827], [2.050645, 4.500557, 11.370383], [-0.007271, 6.311929, 10.489893], [2.05192, 8.111487, 9.578844], [2.0524, 5.427748, 8.657302], [4.104606, 7.21271, 7.619492], [0.009527, 4.446961, 7.025137], [2.058193, 6.324295, 5.719022]]}, "relaxed_by_dft_angstrom": {"symbols": ["Ag", "Ag", "Ag", "Ag", "Ag", "Ag", "Ag", "Ag", "Ag", "Ag", "Ag", "Ag", "Ag", "Ag", "Ag", "Ag", "Ag", "Ag", "Ag", "Ag", "Ag", "Ag", "Ag", "Ag", "Ag", "Ag", "Ag", "Ag", "Ag", "Ag", "Ag", "Ag", "Ag", "Ag", "Ag", "Ag", "Ag", "Ag", "Ag", "Ag", "Ag", "Ag", "Ag", "Ag", "Ag", "Ag", "Ag", "Ag", "Ag", "Ag", "Ag", "Ag", "Ag", "Ag", "Ag", "Ag", "Ag", "Br", "Ag", "Ag", "Ag", "Ag", "Ag", "Ag", "Ag", "Ag", "Ag", "Ag", "Ag", "Ag", "Ag", "Ag", "Ag", "Ag", "Ag", "Ag", "Ag", "Ag", "Ag", "Ag", "Ag", "Ag", "Ag", "Ag", "Ag", "Ag", "Ag", "Ag"], "cell": [[8.2096, 0.0, 0.0], [0.0, 9.178612, 0.0], [-2.086607, -0.99435, 21.018016]], "positions": [[4.074314, 8.354782, 16.605592], [6.140304, 0.992932, 17.360556], [4.083026, 2.796029, 18.307154], [4.083495, 0.057529, 19.237635], [6.138346, 1.880692, 20.128189], [6.137247, -0.884236, 21.028785], [2.067163, 1.944973, 0.962936], [4.117836, 3.754711, 1.823879], [4.120018, 1.048127, 2.769687], [2.062949, 2.830338, 3.833671], [2.06475, 0.064512, 4.394544], [3.953752, 2.037182, 15.463742], [6.153338, 3.686909, 14.00847], [2.047204, 0.821716, 13.402504], [4.103358, 2.616117, 12.327473], [4.088162, -0.105133, 11.353104], [2.050601, 1.701784, 10.517708], [4.10488, 3.520943, 9.614779], [4.104767, 0.842514, 8.638516], [6.15911, 2.632239, 7.595161], [2.053335, -0.134209, 6.997443], [4.102804, 1.746345, 5.716974], [6.139448, 3.751794, 16.651604], [-0.025433, 5.589214, 17.248839], [6.140776, 7.360824, 18.243074], [6.138539, 4.66155, 19.26312], [-0.022959, 6.462794, 20.096417], [-0.016672, 3.713772, 21.055047], [4.119218, 6.540364, 0.973322], [6.16936, 8.343353, 1.805333], [6.168946, 5.640674, 2.789179], [4.117607, 7.420369, 3.835524], [4.117714, 4.651562, 4.415522], [6.14667, 6.387882, 15.307298], [0.056241, 8.074606, 13.967864], [4.076954, 5.37974, 13.358934], [6.153972, 7.134556, 12.325168], [6.155899, 4.465054, 11.354894], [4.108222, 6.307385, 10.488797], [6.156716, 8.121141, 9.621521], [6.156749, 5.428798, 8.637634], [0.000622, 7.216026, 7.618701], [4.092928, 4.449466, 7.019139], [6.166224, 6.339085, 5.715202], [-0.002626, 8.353175, 16.605962], [2.035105, 0.983716, 17.321299], [-0.01257, 2.798774, 18.304252], [-0.015825, 0.058275, 19.238448], [2.033423, 1.880157, 20.121668], [2.03397, -0.884024, 21.024158], [6.171087, 1.944974, 0.96084], [0.015312, 3.753951, 1.821994], [0.010134, 1.047715, 2.7739], [6.170297, 2.828005, 3.834248], [6.168216, 0.066201, 4.403724], [0.129944, 2.042693, 15.457382], [2.04974, 3.581951, 13.990949], [6.152089, 0.782469, 14.043715], [-0.004061, 2.616978, 12.327971], [0.012047, -0.105325, 11.353339], [6.156131, 1.70601, 10.46877], [-0.000813, 3.519523, 9.612919], [0.000356, 0.840848, 8.639809], [2.052038, 2.621312, 7.650699], [6.157418, -0.141629, 7.010085], [0.014866, 1.745075, 5.719994], [2.037146, 3.811456, 16.635376], [4.098631, 5.590978, 17.245718], [2.035603, 7.348404, 18.260721], [2.034756, 4.661285, 19.260175], [4.091158, 6.463423, 20.096566], [4.083212, 3.714405, 21.055065], [0.013202, 6.53822, 0.977597], [2.067854, 8.343649, 1.800036], [2.06593, 5.641539, 2.787677], [0.010503, 7.422217, 3.834611], [0.011418, 4.652552, 4.413335], [2.04302, 6.460581, 15.321185], [4.03866, 8.074389, 13.967875], [0.020616, 5.379323, 13.361647], [2.048945, 7.188248, 12.300097], [2.050398, 4.495096, 11.368546], [-0.006762, 6.306924, 10.490827], [2.05161, 8.108887, 9.579001], [2.051427, 5.42419, 8.656563], [4.10609, 7.214279, 7.618183], [0.011288, 4.450972, 7.01825], [2.058751, 6.342658, 5.713999]]}}, {"cell": "clean Σ9(221) tilt boundary", "dft_version": "0.2.0", "k_mesh": [4, 4, 2], "energy_eV": -729973.9654584253, "stress_GPa": [[0.9094, 0.0, -0.0], [0.0, -0.1898, 0.0012], [-0.0, 0.0012, -0.1653]], "total_site_moment_bohr_magnetons": 0.0, "start_made_by": "relaxation in the learned potential PET-OMat", "start_angstrom": {"symbols": ["Ag", "Ag", "Ag", "Ag", "Ag", "Ag", "Ag", "Ag", "Ag", "Ag", "Ag", "Ag", "Ag", "Ag", "Ag", "Ag", "Ag", "Ag", "Ag", "Ag", "Ag", "Ag", "Ag", "Ag", "Ag", "Ag", "Ag", "Ag", "Ag", "Ag", "Ag", "Ag", "Ag", "Ag", "Ag", "Ag", "Ag", "Ag", "Ag", "Ag", "Ag", "Ag", "Ag", "Ag", "Ag", "Ag", "Ag", "Ag", "Ag", "Ag", "Ag", "Ag", "Ag", "Ag", "Ag", "Ag", "Ag", "Ag", "Ag", "Ag", "Ag", "Ag", "Ag", "Ag", "Ag", "Ag", "Ag", "Ag", "Ag", "Ag", "Ag", "Ag", "Ag", "Ag", "Ag", "Ag", "Ag", "Ag", "Ag", "Ag", "Ag", "Ag", "Ag", "Ag", "Ag", "Ag", "Ag", "Ag", "Ag", "Ag", "Ag", "Ag", "Ag", "Ag", "Ag", "Ag"], "cell": [[8.707596, 0.0, -0.0], [-0.0, 8.707596, -0.0], [0.0, -0.87076, 22.539511]], "positions": [[0.721107, 5.164327, 16.982692], [2.172373, 0.85327, 18.207372], [0.721107, 3.188183, 18.85959], [2.172373, 5.669962, 19.395938], [0.721107, -0.659623, 20.12996], [2.172373, 1.745143, 20.911504], [0.721107, 4.210205, 21.51801], [2.172373, 6.636723, 22.15543], [0.721107, 1.18628, 0.41057], [2.172373, 3.612797, 1.04799], [0.721107, 6.07786, 1.654497], [2.172373, 8.482626, 2.43604], [0.721107, 2.153041, 3.170062], [2.172373, 4.634819, 3.706411], [0.721107, 6.969732, 4.358628], [2.172373, 2.658675, 5.583309], [2.172373, 7.520952, 16.382705], [0.721107, 1.277627, 15.784224], [2.172373, 3.648886, 15.05628], [0.721107, 6.07953, 14.312937], [2.172373, -0.187838, 13.683051], [0.721107, 2.218915, 13.018023], [2.172373, 4.634779, 12.289835], [0.721107, 7.057175, 11.613167], [2.172373, 0.765828, 10.952833], [0.721107, 3.188224, 10.276165], [2.172373, 5.604088, 9.547977], [0.721107, 8.010841, 8.882949], [2.172373, 1.743473, 8.253064], [0.721107, 4.174116, 7.50972], [2.172373, 6.545376, 6.781776], [0.721107, 0.302051, 6.183296], [3.623639, 5.164327, 16.982692], [5.074905, 0.85327, 18.207372], [3.623639, 3.188183, 18.85959], [5.074905, 5.669962, 19.395938], [3.623639, -0.659623, 20.12996], [5.074905, 1.745143, 20.911504], [3.623639, 4.210205, 21.51801], [5.074905, 6.636723, 22.15543], [3.623639, 1.18628, 0.41057], [5.074905, 3.612797, 1.04799], [3.623639, 6.07786, 1.654497], [5.074905, 8.482626, 2.43604], [3.623639, 2.153041, 3.170062], [5.074905, 4.634819, 3.706411], [3.623639, 6.969732, 4.358628], [5.074905, 2.658675, 5.583309], [5.074905, 7.520952, 16.382705], [3.623639, 1.277627, 15.784224], [5.074905, 3.648886, 15.05628], [3.623639, 6.07953, 14.312937], [5.074905, -0.187838, 13.683051], [3.623639, 2.218915, 13.018023], [5.074905, 4.634779, 12.289835], [3.623639, 7.057175, 11.613167], [5.074905, 0.765828, 10.952833], [3.623639, 3.188224, 10.276165], [5.074905, 5.604088, 9.547977], [3.623639, 8.010841, 8.882949], [5.074905, 1.743473, 8.253064], [3.623639, 4.174116, 7.50972], [5.074905, 6.545376, 6.781776], [3.623639, 0.302051, 6.183296], [6.526171, 5.164327, 16.982692], [7.977437, 0.85327, 18.207372], [6.526171, 3.188183, 18.85959], [7.977437, 5.669962, 19.395938], [6.526171, -0.659623, 20.12996], [7.977437, 1.745143, 20.911504], [6.526171, 4.210205, 21.51801], [7.977437, 6.636723, 22.15543], [6.526171, 1.18628, 0.41057], [7.977437, 3.612797, 1.04799], [6.526171, 6.07786, 1.654497], [7.977437, 8.482626, 2.43604], [6.526171, 2.153041, 3.170062], [7.977437, 4.634819, 3.706411], [6.526171, 6.969732, 4.358628], [7.977437, 2.658675, 5.583309], [7.977437, 7.520952, 16.382705], [6.526171, 1.277627, 15.784224], [7.977437, 3.648886, 15.05628], [6.526171, 6.07953, 14.312937], [7.977437, -0.187838, 13.683051], [6.526171, 2.218915, 13.018023], [7.977437, 4.634779, 12.289835], [6.526171, 7.057175, 11.613167], [7.977437, 0.765828, 10.952833], [6.526171, 3.188224, 10.276165], [7.977437, 5.604088, 9.547977], [6.526171, 8.010841, 8.882949], [7.977437, 1.743473, 8.253064], [6.526171, 4.174116, 7.50972], [7.977437, 6.545376, 6.781776], [6.526171, 0.302051, 6.183296]]}, "relaxed_by_dft_angstrom": {"symbols": ["Ag", "Ag", "Ag", "Ag", "Ag", "Ag", "Ag", "Ag", "Ag", "Ag", "Ag", "Ag", "Ag", "Ag", "Ag", "Ag", "Ag", "Ag", "Ag", "Ag", "Ag", "Ag", "Ag", "Ag", "Ag", "Ag", "Ag", "Ag", "Ag", "Ag", "Ag", "Ag", "Ag", "Ag", "Ag", "Ag", "Ag", "Ag", "Ag", "Ag", "Ag", "Ag", "Ag", "Ag", "Ag", "Ag", "Ag", "Ag", "Ag", "Ag", "Ag", "Ag", "Ag", "Ag", "Ag", "Ag", "Ag", "Ag", "Ag", "Ag", "Ag", "Ag", "Ag", "Ag", "Ag", "Ag", "Ag", "Ag", "Ag", "Ag", "Ag", "Ag", "Ag", "Ag", "Ag", "Ag", "Ag", "Ag", "Ag", "Ag", "Ag", "Ag", "Ag", "Ag", "Ag", "Ag", "Ag", "Ag", "Ag", "Ag", "Ag", "Ag", "Ag", "Ag", "Ag", "Ag"], "cell": [[8.707596, 0.0, 0.0], [0.0, 8.707596, 0.0], [0.0, -0.87076, 22.539511]], "positions": [[0.721107, 5.164327, 16.982692], [2.172373, 0.85327, 18.207372], [0.721107, 3.188183, 18.85959], [2.172373, 5.669962, 19.395938], [0.721107, -0.659623, 20.12996], [2.172373, 1.745143, 20.911504], [0.721107, 4.210205, 21.51801], [2.172373, 6.636723, 22.15543], [0.721107, 1.18628, 0.41057], [2.172373, 3.612797, 1.04799], [0.721107, 6.07786, 1.654497], [2.172373, 8.482626, 2.43604], [0.721107, 2.153041, 3.170062], [2.172373, 4.634819, 3.706411], [0.721107, 6.969732, 4.358628], [2.172373, 2.658675, 5.583309], [2.172373, 7.520952, 16.382705], [0.721107, 1.277627, 15.784224], [2.172373, 3.648886, 15.05628], [0.721107, 6.07953, 14.312937], [2.172373, -0.187838, 13.683051], [0.721107, 2.218915, 13.018023], [2.172373, 4.634779, 12.289835], [0.721107, 7.057175, 11.613167], [2.172373, 0.765828, 10.952833], [0.721107, 3.188224, 10.276165], [2.172373, 5.604088, 9.547977], [0.721107, 8.010841, 8.882949], [2.172373, 1.743473, 8.253064], [0.721107, 4.174116, 7.50972], [2.172373, 6.545376, 6.781776], [0.721107, 0.302051, 6.183296], [3.623639, 5.164327, 16.982692], [5.074905, 0.85327, 18.207372], [3.623639, 3.188183, 18.85959], [5.074905, 5.669962, 19.395938], [3.623639, -0.659623, 20.12996], [5.074905, 1.745143, 20.911504], [3.623639, 4.210205, 21.51801], [5.074905, 6.636723, 22.15543], [3.623639, 1.18628, 0.41057], [5.074905, 3.612797, 1.04799], [3.623639, 6.07786, 1.654497], [5.074905, 8.482626, 2.43604], [3.623639, 2.153041, 3.170062], [5.074905, 4.634819, 3.706411], [3.623639, 6.969732, 4.358628], [5.074905, 2.658675, 5.583309], [5.074905, 7.520952, 16.382705], [3.623639, 1.277627, 15.784224], [5.074905, 3.648886, 15.05628], [3.623639, 6.07953, 14.312937], [5.074905, -0.187838, 13.683051], [3.623639, 2.218915, 13.018023], [5.074905, 4.634779, 12.289835], [3.623639, 7.057175, 11.613167], [5.074905, 0.765828, 10.952833], [3.623639, 3.188224, 10.276165], [5.074905, 5.604088, 9.547977], [3.623639, 8.010841, 8.882949], [5.074905, 1.743473, 8.253064], [3.623639, 4.174116, 7.50972], [5.074905, 6.545376, 6.781776], [3.623639, 0.302051, 6.183296], [6.526171, 5.164327, 16.982692], [7.977437, 0.85327, 18.207372], [6.526171, 3.188183, 18.85959], [7.977437, 5.669962, 19.395938], [6.526171, -0.659623, 20.12996], [7.977437, 1.745143, 20.911504], [6.526171, 4.210205, 21.51801], [7.977437, 6.636723, 22.15543], [6.526171, 1.18628, 0.41057], [7.977437, 3.612797, 1.04799], [6.526171, 6.07786, 1.654497], [7.977437, 8.482626, 2.43604], [6.526171, 2.153041, 3.170062], [7.977437, 4.634819, 3.706411], [6.526171, 6.969732, 4.358628], [7.977437, 2.658675, 5.583309], [7.977437, 7.520952, 16.382705], [6.526171, 1.277627, 15.784224], [7.977437, 3.648886, 15.05628], [6.526171, 6.07953, 14.312937], [7.977437, -0.187838, 13.683051], [6.526171, 2.218915, 13.018023], [7.977437, 4.634779, 12.289835], [6.526171, 7.057175, 11.613167], [7.977437, 0.765828, 10.952833], [6.526171, 3.188224, 10.276165], [7.977437, 5.604088, 9.547977], [6.526171, 8.010841, 8.882949], [7.977437, 1.743473, 8.253064], [6.526171, 4.174116, 7.50972], [7.977437, 6.545376, 6.781776], [6.526171, 0.302051, 6.183296]]}}, {"cell": "Σ9(221) tilt boundary with one Br", "site": "in place of one Ag, 0.3 Å from site 3, with like sites only 2.90 Å apart, 11 neighbours at 2.68–3.32 Å and the next at 3.79", "energy_from_the_grain_eV": -0.403, "k_mesh": [4, 4, 2], "energy_eV": -725162.7239298712, "stress_GPa": [[0.3377, -0.0, -0.0], [-0.0, -0.7694, 0.0186], [-0.0, 0.0186, -0.5316]], "total_site_moment_bohr_magnetons": 0.0, "start_made_by": "relaxation in the learned potential PET-OMat", "start_angstrom": {"symbols": ["Ag", "Ag", "Ag", "Ag", "Ag", "Ag", "Ag", "Ag", "Ag", "Ag", "Ag", "Ag", "Ag", "Ag", "Ag", "Ag", "Ag", "Ag", "Ag", "Ag", "Ag", "Ag", "Ag", "Ag", "Ag", "Ag", "Ag", "Ag", "Ag", "Ag", "Ag", "Ag", "Ag", "Ag", "Ag", "Ag", "Ag", "Ag", "Ag", "Ag", "Ag", "Ag", "Ag", "Ag", "Ag", "Ag", "Ag", "Ag", "Ag", "Ag", "Ag", "Ag", "Ag", "Ag", "Ag", "Ag", "Ag", "Ag", "Ag", "Ag", "Ag", "Ag", "Ag", "Br", "Ag", "Ag", "Ag", "Ag", "Ag", "Ag", "Ag", "Ag", "Ag", "Ag", "Ag", "Ag", "Ag", "Ag", "Ag", "Ag", "Ag", "Ag", "Ag", "Ag", "Ag", "Ag", "Ag", "Ag", "Ag", "Ag", "Ag", "Ag", "Ag", "Ag", "Ag", "Ag"], "cell": [[8.707596, 0.0, 0.0], [0.0, 8.707596, 0.0], [0.0, -0.87076, 22.539511]], "positions": [[0.720965, 5.161634, 16.986485], [2.172519, 0.864831, 18.206869], [0.722604, 3.195611, 18.864812], [2.173254, 5.68237, 19.384896], [0.720446, -0.649575, 20.123366], [2.173414, 1.748055, 20.906056], [0.721306, 4.224309, 21.508963], [2.171257, 6.646577, 22.134506], [0.718563, 1.196317, 0.409874], [2.166257, 3.623509, 1.020758], [0.717345, 6.094188, 1.641608], [2.170922, 8.480239, 2.412366], [0.728375, 2.150019, 3.180431], [2.160382, 4.640408, 3.663521], [0.709117, 6.963242, 4.35655], [2.121828, 2.774786, 5.611444], [2.173232, 7.520906, 16.399228], [0.722215, 1.27543, 15.791558], [2.173752, 3.645466, 15.067195], [0.722797, 6.081297, 14.33296], [2.173668, -0.187977, 13.698451], [0.724399, 2.213349, 13.032934], [2.174156, 4.635427, 12.310297], [0.717995, 7.060111, 11.64128], [2.174519, 0.756452, 10.965238], [0.714811, 3.191605, 10.320503], [2.173006, 5.618118, 9.583312], [0.72907, 8.002603, 8.88873], [2.152734, 1.76004, 8.299255], [0.703332, 4.162317, 7.584162], [2.140527, 6.454829, 6.78205], [0.672119, 0.31491, 6.192617], [3.624583, 5.16366, 16.984092], [5.076647, 0.864831, 18.206869], [3.624583, 3.19461, 18.858391], [5.075913, 5.68237, 19.384896], [3.624583, -0.650488, 20.120125], [5.075752, 1.748055, 20.906056], [3.624583, 4.219687, 21.501507], [5.07791, 6.646577, 22.134506], [3.624583, 1.191174, 0.401375], [5.08291, 3.623509, 1.020758], [3.624583, 6.086655, 1.620611], [5.078244, 8.480239, 2.412366], [3.624583, 2.203516, 3.13201], [5.088784, 4.640408, 3.663521], [3.624583, 6.893105, 4.320552], [5.127338, 2.774786, 5.611444], [5.075935, 7.520906, 16.399228], [3.624583, 1.275932, 15.790832], [5.075414, 3.645466, 15.067195], [3.624583, 6.080112, 14.329596], [5.075498, -0.187977, 13.698451], [3.624583, 2.215039, 13.02997], [5.075011, 4.635427, 12.310297], [3.624583, 7.057069, 11.644641], [5.074648, 0.756452, 10.965238], [3.624583, 3.186865, 10.304485], [5.07616, 5.618118, 9.583312], [3.624583, 7.997538, 8.901081], [5.096432, 1.76004, 8.299255], [3.624583, 4.167542, 7.574159], [5.108639, 6.454829, 6.78205], [3.624583, 0.343991, 5.938647], [6.528202, 5.161634, 16.986485], [7.978381, 0.868493, 18.210735], [6.526562, 3.195611, 18.864812], [7.978381, 5.681295, 19.392029], [6.52872, -0.649575, 20.123366], [7.978381, 1.754304, 20.913746], [6.52786, 4.224309, 21.508963], [7.978381, 6.651234, 22.14929], [6.530603, 1.196317, 0.409874], [7.978381, 3.624398, 1.04048], [6.531821, 6.094188, 1.641608], [7.978381, 8.498265, 2.446205], [6.520791, 2.150019, 3.180431], [7.978381, 4.623111, 3.680471], [6.540049, 6.963242, 4.35655], [7.978381, 2.693704, 5.602659], [7.978381, 7.521024, 16.405907], [6.526952, 1.27543, 15.791558], [7.978381, 3.642846, 15.068963], [6.52637, 6.081297, 14.33296], [7.978381, -0.18752, 13.7061], [6.524767, 2.213349, 13.032934], [7.978381, 4.637199, 12.325259], [6.531172, 7.060111, 11.64128], [7.978381, 0.75617, 10.972029], [6.534355, 3.191605, 10.320503], [7.978381, 5.611024, 9.591179], [6.520096, 8.002603, 8.88873], [7.978381, 1.732958, 8.279981], [6.545834, 4.162317, 7.584162], [7.978381, 6.540866, 6.795133], [6.577047, 0.31491, 6.192617]]}, "relaxed_by_dft_angstrom": {"symbols": ["Ag", "Ag", "Ag", "Ag", "Ag", "Ag", "Ag", "Ag", "Ag", "Ag", "Ag", "Ag", "Ag", "Ag", "Ag", "Ag", "Ag", "Ag", "Ag", "Ag", "Ag", "Ag", "Ag", "Ag", "Ag", "Ag", "Ag", "Ag", "Ag", "Ag", "Ag", "Ag", "Ag", "Ag", "Ag", "Ag", "Ag", "Ag", "Ag", "Ag", "Ag", "Ag", "Ag", "Ag", "Ag", "Ag", "Ag", "Ag", "Ag", "Ag", "Ag", "Ag", "Ag", "Ag", "Ag", "Ag", "Ag", "Ag", "Ag", "Ag", "Ag", "Ag", "Ag", "Br", "Ag", "Ag", "Ag", "Ag", "Ag", "Ag", "Ag", "Ag", "Ag", "Ag", "Ag", "Ag", "Ag", "Ag", "Ag", "Ag", "Ag", "Ag", "Ag", "Ag", "Ag", "Ag", "Ag", "Ag", "Ag", "Ag", "Ag", "Ag", "Ag", "Ag", "Ag", "Ag"], "cell": [[8.707596, 0.0, 0.0], [0.0, 8.707596, 0.0], [0.0, -0.87076, 22.539511]], "positions": [[0.719542, 5.167325, 16.988399], [2.171644, 0.867211, 18.208427], [0.722165, 3.200087, 18.855398], [2.173063, 5.689135, 19.383113], [0.721018, -0.655218, 20.115446], [2.173197, 1.749783, 20.899761], [0.721395, 4.223282, 21.505022], [2.171382, 6.645222, 22.139284], [0.719484, 1.191651, 0.402901], [2.165036, 3.621415, 1.020891], [0.717882, 6.094667, 1.647275], [2.172435, 8.484057, 2.421019], [0.726367, 2.148598, 3.171977], [2.157397, 4.637407, 3.668938], [0.710454, 6.9648, 4.360302], [2.117515, 2.776975, 5.60566], [2.173692, 7.524571, 16.411055], [0.721014, 1.282966, 15.796958], [2.173046, 3.642343, 15.078893], [0.722706, 6.085349, 14.338844], [2.171902, -0.187433, 13.703637], [0.724337, 2.212121, 13.032691], [2.172491, 4.630923, 12.319065], [0.717041, 7.056853, 11.642452], [2.176257, 0.753283, 10.966078], [0.716276, 3.191088, 10.314088], [2.174332, 5.614977, 9.585487], [0.72911, 8.003072, 8.888521], [2.154301, 1.758944, 8.299084], [0.70308, 4.164727, 7.569226], [2.136996, 6.455441, 6.795733], [0.671958, 0.312373, 6.193621], [3.624583, 5.168188, 16.983597], [5.077523, 0.867211, 18.208427], [3.624583, 3.198273, 18.84673], [5.076103, 5.689135, 19.383113], [3.624583, -0.655432, 20.111213], [5.075969, 1.749783, 20.899761], [3.624583, 4.219318, 21.49761], [5.077784, 6.645222, 22.139284], [3.624583, 1.186085, 0.392603], [5.08413, 3.621415, 1.020891], [3.624583, 6.085517, 1.625962], [5.076731, 8.484057, 2.421019], [3.624583, 2.20464, 3.116407], [5.09177, 4.637407, 3.668938], [3.624583, 6.870771, 4.326038], [5.131651, 2.776975, 5.60566], [5.075474, 7.524571, 16.411055], [3.624583, 1.278784, 15.79265], [5.07612, 3.642343, 15.078893], [3.624583, 6.081976, 14.334584], [5.077264, -0.187433, 13.703637], [3.624583, 2.218118, 13.028708], [5.076676, 4.630923, 12.319065], [3.624583, 7.052029, 11.648877], [5.072909, 0.753283, 10.966078], [3.624583, 3.187376, 10.298564], [5.074834, 5.614977, 9.585487], [3.624583, 7.996079, 8.901696], [5.094865, 1.758944, 8.299084], [3.624583, 4.169153, 7.560306], [5.112171, 6.455441, 6.795733], [3.624583, 0.352357, 5.875947], [6.529624, 5.167325, 16.988399], [7.978381, 0.870607, 18.214978], [6.527001, 3.200087, 18.855398], [7.978381, 5.69118, 19.393059], [6.528149, -0.655218, 20.115446], [7.978381, 1.755056, 20.910854], [6.527771, 4.223282, 21.505022], [7.978381, 6.648903, 22.155528], [6.529682, 1.191651, 0.402901], [7.978381, 3.624701, 1.041747], [6.531284, 6.094667, 1.647275], [7.978381, 8.503818, 2.454367], [6.522799, 2.148598, 3.171977], [7.978381, 4.627286, 3.693582], [6.538712, 6.9648, 4.360302], [7.978381, 2.683736, 5.59264], [7.978381, 7.524623, 16.420278], [6.528152, 1.282966, 15.796958], [7.978381, 3.640767, 15.079753], [6.52646, 6.085349, 14.338844], [7.978381, -0.188159, 13.715174], [6.52483, 2.212121, 13.032691], [7.978381, 4.632126, 12.333763], [6.532125, 7.056853, 11.642452], [7.978381, 0.754366, 10.970283], [6.53289, 3.191088, 10.314088], [7.978381, 5.609218, 9.592036], [6.520056, 8.003072, 8.888521], [7.978381, 1.732239, 8.274829], [6.546086, 4.164727, 7.569226], [7.978381, 6.538487, 6.793933], [6.577209, 0.312373, 6.193621]]}}, {"cell": "Σ9(221) tilt boundary with one Br", "site": "in place of one Ag, 0.4 Å from site 7, with like sites only 2.90 Å apart, 11 neighbours at 2.79–3.39 Å and the next at 3.74", "energy_from_the_grain_eV": -0.337, "k_mesh": [4, 4, 2], "energy_eV": -725162.658870774, "stress_GPa": [[0.1992, -0.0, -0.0], [-0.0, -0.891, 0.0012], [-0.0, 0.0012, -0.5082]], "total_site_moment_bohr_magnetons": 0.0, "start_made_by": "relaxation in the learned potential PET-OMat", "start_angstrom": {"symbols": ["Ag", "Ag", "Ag", "Ag", "Ag", "Ag", "Ag", "Ag", "Ag", "Ag", "Ag", "Ag", "Ag", "Ag", "Ag", "Ag", "Ag", "Ag", "Ag", "Ag", "Ag", "Ag", "Ag", "Ag", "Ag", "Ag", "Ag", "Ag", "Ag", "Br", "Ag", "Ag", "Ag", "Ag", "Ag", "Ag", "Ag", "Ag", "Ag", "Ag", "Ag", "Ag", "Ag", "Ag", "Ag", "Ag", "Ag", "Ag", "Ag", "Ag", "Ag", "Ag", "Ag", "Ag", "Ag", "Ag", "Ag", "Ag", "Ag", "Ag", "Ag", "Ag", "Ag", "Ag", "Ag", "Ag", "Ag", "Ag", "Ag", "Ag", "Ag", "Ag", "Ag", "Ag", "Ag", "Ag", "Ag", "Ag", "Ag", "Ag", "Ag", "Ag", "Ag", "Ag", "Ag", "Ag", "Ag", "Ag", "Ag", "Ag", "Ag", "Ag", "Ag", "Ag", "Ag", "Ag"], "cell": [[8.707596, 0.0, 0.0], [0.0, 8.707596, 0.0], [0.0, -0.87076, 22.539511]], "positions": [[0.722051, 5.171866, 16.992702], [2.17358, 0.85052, 18.218289], [0.722051, 3.187285, 18.855377], [2.173711, 5.669944, 19.397832], [0.722051, -0.666223, 20.134224], [2.173311, 1.74107, 20.904471], [0.722051, 4.21185, 21.508603], [2.172789, 6.628021, 22.15725], [0.722051, 1.176396, 0.402959], [2.171958, 3.610996, 1.018174], [0.722051, 6.072717, 1.655189], [2.174845, 8.472363, 2.432284], [0.722051, 2.14706, 3.140225], [2.180968, 4.613016, 3.668886], [0.722051, 6.956936, 4.366555], [2.234096, 2.56612, 5.515564], [2.172844, 7.52544, 16.395379], [0.722051, 1.285206, 15.806443], [2.173621, 3.656808, 15.074242], [0.722051, 6.087664, 14.32822], [2.173504, -0.176137, 13.704615], [0.722051, 2.226988, 13.054386], [2.171496, 4.639875, 12.310481], [0.722051, 7.075952, 11.6446], [2.175551, 0.791743, 10.985505], [0.722051, 3.188787, 10.300003], [2.192076, 5.637467, 9.615002], [0.722051, 8.040122, 8.932508], [2.191887, 1.715793, 8.26643], [0.722051, 4.32989, 7.192449], [2.23077, 6.669244, 6.827167], [0.722051, 0.304217, 6.192009], [3.6235, 5.171978, 16.992264], [5.075849, 0.849829, 18.219551], [3.624713, 3.187326, 18.854701], [5.075849, 5.670233, 19.395724], [3.623704, -0.665226, 20.134843], [5.075849, 1.743823, 20.90699], [3.625008, 4.209845, 21.508369], [5.075849, 6.629931, 22.15108], [3.625947, 1.177435, 0.400585], [5.075849, 3.616836, 1.030143], [3.629361, 6.076478, 1.649368], [5.075849, 8.469751, 2.437659], [3.635054, 2.150346, 3.123511], [5.075849, 4.626414, 3.702937], [3.620539, 6.952327, 4.363266], [5.075849, 2.648564, 5.571431], [5.075849, 7.523202, 16.397969], [3.623586, 1.286772, 15.806282], [5.075849, 3.6574, 15.079358], [3.622764, 6.08592, 14.329012], [5.075849, -0.171775, 13.717224], [3.62867, 2.233144, 13.044997], [5.075849, 4.642096, 12.310063], [3.633427, 7.07918, 11.653915], [5.075849, 0.786534, 10.985275], [3.617274, 3.198025, 10.289284], [5.075849, 5.604545, 9.571412], [3.642661, 8.020315, 8.932173], [5.075849, 1.752695, 8.26677], [3.662066, 4.171427, 7.521006], [5.075849, 6.547903, 6.800627], [3.651549, 0.294176, 6.197917], [6.528198, 5.171978, 16.992264], [7.978119, 0.85052, 18.218289], [6.526985, 3.187326, 18.854701], [7.977987, 5.669944, 19.397832], [6.527994, -0.665226, 20.134843], [7.978388, 1.74107, 20.904471], [6.52669, 4.209845, 21.508369], [7.978909, 6.628021, 22.15725], [6.525751, 1.177435, 0.400585], [7.979741, 3.610996, 1.018174], [6.522337, 6.076478, 1.649368], [7.976854, 8.472363, 2.432284], [6.516644, 2.150346, 3.123511], [7.970731, 4.613016, 3.668886], [6.53116, 6.952327, 4.363266], [7.917602, 2.56612, 5.515564], [7.978854, 7.52544, 16.395379], [6.528112, 1.286772, 15.806282], [7.978077, 3.656808, 15.074242], [6.528934, 6.08592, 14.329012], [7.978194, -0.176137, 13.704615], [6.523029, 2.233144, 13.044997], [7.980202, 4.639875, 12.310481], [6.518271, 7.07918, 11.653915], [7.976148, 0.791743, 10.985505], [6.534424, 3.198025, 10.289284], [7.959622, 5.637467, 9.615002], [6.509038, 8.020315, 8.932173], [7.959811, 1.715793, 8.26643], [6.489632, 4.171427, 7.521006], [7.920928, 6.669244, 6.827167], [6.50015, 0.294176, 6.197917]]}, "relaxed_by_dft_angstrom": {"symbols": ["Ag", "Ag", "Ag", "Ag", "Ag", "Ag", "Ag", "Ag", "Ag", "Ag", "Ag", "Ag", "Ag", "Ag", "Ag", "Ag", "Ag", "Ag", "Ag", "Ag", "Ag", "Ag", "Ag", "Ag", "Ag", "Ag", "Ag", "Ag", "Ag", "Br", "Ag", "Ag", "Ag", "Ag", "Ag", "Ag", "Ag", "Ag", "Ag", "Ag", "Ag", "Ag", "Ag", "Ag", "Ag", "Ag", "Ag", "Ag", "Ag", "Ag", "Ag", "Ag", "Ag", "Ag", "Ag", "Ag", "Ag", "Ag", "Ag", "Ag", "Ag", "Ag", "Ag", "Ag", "Ag", "Ag", "Ag", "Ag", "Ag", "Ag", "Ag", "Ag", "Ag", "Ag", "Ag", "Ag", "Ag", "Ag", "Ag", "Ag", "Ag", "Ag", "Ag", "Ag", "Ag", "Ag", "Ag", "Ag", "Ag", "Ag", "Ag", "Ag", "Ag", "Ag", "Ag", "Ag"], "cell": [[8.707596, 0.0, 0.0], [0.0, 8.707596, 0.0], [0.0, -0.87076, 22.539511]], "positions": [[0.722051, 5.175717, 16.992155], [2.173788, 0.852464, 18.221117], [0.722051, 3.189245, 18.842002], [2.173115, 5.678338, 19.396584], [0.722051, -0.668186, 20.128083], [2.174878, 1.746358, 20.900392], [0.722051, 4.211105, 21.504383], [2.173618, 6.62688, 22.160449], [0.722051, 1.176979, 0.392122], [2.172036, 3.604646, 1.027168], [0.722051, 6.068001, 1.656414], [2.174699, 8.476779, 2.428239], [0.722051, 2.135386, 3.146854], [2.179373, 4.613683, 3.680797], [0.722051, 6.965953, 4.356458], [2.243743, 2.559323, 5.513884], [2.1722, 7.531101, 16.405978], [0.722051, 1.291569, 15.813273], [2.175546, 3.654443, 15.085098], [0.722051, 6.091152, 14.331321], [2.175144, -0.175912, 13.710991], [0.722051, 2.223543, 13.05879], [2.170837, 4.632945, 12.319262], [0.722051, 7.072439, 11.646459], [2.173352, 0.78823, 10.985914], [0.722051, 3.186472, 10.301063], [2.191589, 5.632134, 9.624368], [0.722051, 8.032659, 8.927692], [2.190784, 1.71045, 8.271642], [0.722051, 4.355449, 7.120547], [2.240701, 6.674875, 6.81989], [0.722051, 0.304602, 6.186122], [3.624554, 5.182744, 16.993123], [5.075849, 0.852653, 18.222208], [3.624506, 3.191875, 18.839274], [5.075849, 5.678803, 19.398259], [3.623255, -0.666848, 20.128999], [5.075849, 1.749551, 20.901508], [3.625396, 4.207793, 21.50613], [5.075849, 6.631409, 22.156136], [3.626485, 1.177497, 0.392269], [5.075849, 3.609838, 1.039965], [3.630318, 6.070171, 1.652915], [5.075849, 8.472353, 2.438323], [3.63544, 2.137435, 3.129725], [5.075849, 4.623639, 3.719215], [3.620567, 6.956834, 4.354238], [5.075849, 2.648539, 5.57758], [5.075849, 7.531926, 16.405011], [3.623246, 1.295952, 15.811086], [5.075849, 3.654053, 15.093688], [3.621966, 6.088228, 14.333983], [5.075849, -0.17256, 13.723706], [3.630783, 2.23104, 13.043758], [5.075849, 4.638865, 12.316352], [3.6328, 7.077195, 11.656203], [5.075849, 0.784638, 10.981729], [3.615909, 3.198209, 10.28598], [5.075849, 5.599466, 9.570496], [3.640695, 8.015172, 8.926857], [5.075849, 1.751925, 8.266506], [3.663252, 4.172706, 7.521807], [5.075849, 6.5402, 6.789678], [3.651783, 0.292665, 6.188227], [6.527144, 5.182744, 16.993123], [7.97791, 0.852464, 18.221117], [6.527192, 3.191875, 18.839274], [7.978583, 5.678338, 19.396584], [6.528443, -0.666848, 20.128999], [7.97682, 1.746358, 20.900392], [6.526302, 4.207793, 21.50613], [7.97808, 6.62688, 22.160449], [6.525213, 1.177497, 0.392269], [7.979662, 3.604646, 1.027168], [6.52138, 6.070171, 1.652915], [7.977, 8.476779, 2.428239], [6.516258, 2.137435, 3.129725], [7.972325, 4.613683, 3.680797], [6.531131, 6.956834, 4.354238], [7.907956, 2.559323, 5.513884], [7.979498, 7.531101, 16.405978], [6.528452, 1.295952, 15.811086], [7.976152, 3.654443, 15.085098], [6.529732, 6.088228, 14.333983], [7.976555, -0.175912, 13.710991], [6.520915, 2.23104, 13.043758], [7.980861, 4.632945, 12.319262], [6.518899, 7.077195, 11.656203], [7.978347, 0.78823, 10.985914], [6.535789, 3.198209, 10.28598], [7.960109, 5.632134, 9.624368], [6.511003, 8.015172, 8.926857], [7.960915, 1.71045, 8.271642], [6.488446, 4.172706, 7.521807], [7.910997, 6.674875, 6.81989], [6.499915, 0.292665, 6.188227]]}}, {"cell": "Σ9(221) tilt boundary with one Br", "site": "in place of one Ag, 0.1 Å from site 1, with like sites only 2.90 Å apart, 10 neighbours at 2.77–3.07 Å and the next at 3.94", "energy_from_the_grain_eV": -0.332, "k_mesh": [4, 4, 2], "energy_eV": -725162.6347434534, "stress_GPa": [[0.2616, -0.0, -0.0], [-0.0, -0.6574, -0.0954], [-0.0, -0.0954, -0.8867]], "total_site_moment_bohr_magnetons": 0.0, "start_made_by": "relaxation in the learned potential PET-OMat", "start_angstrom": {"symbols": ["Ag", "Ag", "Ag", "Ag", "Ag", "Ag", "Ag", "Ag", "Ag", "Ag", "Ag", "Ag", "Ag", "Ag", "Ag", "Ag", "Ag", "Ag", "Ag", "Ag", "Ag", "Ag", "Ag", "Ag", "Ag", "Ag", "Ag", "Ag", "Ag", "Ag", "Ag", "Ag", "Ag", "Ag", "Ag", "Ag", "Ag", "Ag", "Ag", "Ag", "Ag", "Ag", "Ag", "Ag", "Ag", "Ag", "Ag", "Ag", "Ag", "Ag", "Ag", "Ag", "Ag", "Ag", "Ag", "Ag", "Ag", "Ag", "Ag", "Ag", "Ag", "Ag", "Ag", "Ag", "Ag", "Ag", "Ag", "Ag", "Ag", "Ag", "Ag", "Ag", "Ag", "Ag", "Ag", "Ag", "Ag", "Ag", "Br", "Ag", "Ag", "Ag", "Ag", "Ag", "Ag", "Ag", "Ag", "Ag", "Ag", "Ag", "Ag", "Ag", "Ag", "Ag", "Ag", "Ag"], "cell": [[8.707596, 0.0, 0.0], [0.0, 8.707596, 0.0], [0.0, -0.87076, 22.539511]], "positions": [[0.722687, 5.17675, 16.984218], [2.173317, 0.850134, 18.206635], [0.723033, 3.182985, 18.836612], [2.173317, 5.662378, 19.388378], [0.7214, -0.671372, 20.112253], [2.173317, 1.735082, 20.893498], [0.728393, 4.194239, 21.494213], [2.173317, 6.623714, 22.132457], [0.72915, 1.17781, 0.381237], [2.173317, 3.584358, 1.030498], [0.726687, 6.059479, 1.630034], [2.173317, 8.460159, 2.413646], [0.723805, 2.099151, 3.18193], [2.173317, 4.604848, 3.66878], [0.776854, 6.952611, 4.370992], [2.173317, 2.680857, 5.590792], [2.173317, 7.52802, 16.387082], [0.723504, 1.290202, 15.793682], [2.173317, 3.662353, 15.071842], [0.723466, 6.092737, 14.321725], [2.173317, -0.171432, 13.699651], [0.725727, 2.239282, 13.040216], [2.173317, 4.651858, 12.304437], [0.72204, 7.079149, 11.637927], [2.173317, 0.793417, 10.978911], [0.72195, 3.211366, 10.298533], [2.173317, 5.627153, 9.573265], [0.727619, 8.056867, 8.930483], [2.173317, 1.784642, 8.276031], [0.721076, 4.191312, 7.519961], [2.173317, 6.576073, 6.820262], [0.735326, 0.322876, 6.204674], [3.623947, 5.17675, 16.984218], [5.073121, 0.847662, 18.202073], [3.623601, 3.182985, 18.836612], [5.073884, 5.659688, 19.38536], [3.625234, -0.671372, 20.112253], [5.074515, 1.733, 20.883161], [3.618241, 4.194239, 21.494213], [5.074597, 6.61848, 22.125556], [3.617484, 1.17781, 0.381237], [5.07049, 3.588562, 1.005318], [3.619947, 6.059479, 1.630034], [5.054593, 8.466581, 2.348221], [3.622829, 2.099151, 3.18193], [5.03954, 4.578708, 3.628415], [3.56978, 6.952611, 4.370992], [5.084023, 2.671497, 5.582618], [5.074627, 7.526045, 16.386162], [3.62313, 1.290202, 15.793682], [5.074658, 3.661213, 15.072534], [3.623168, 6.092737, 14.321725], [5.074731, -0.169719, 13.706235], [3.620907, 2.239282, 13.040216], [5.075415, 4.649275, 12.313128], [3.624594, 7.079149, 11.637927], [5.073485, 0.796492, 10.993808], [3.624684, 3.211366, 10.298533], [5.07664, 5.615872, 9.595464], [3.619015, 8.056867, 8.930483], [5.063533, 1.774563, 8.282212], [3.625558, 4.191312, 7.519961], [5.024328, 6.587004, 6.924503], [3.611308, 0.322876, 6.204674], [6.527115, 5.180128, 16.983031], [7.981109, 0.847662, 18.202073], [6.527115, 3.176675, 18.816511], [7.980346, 5.659688, 19.38536], [6.527115, -0.675463, 20.104965], [7.979715, 1.733, 20.883161], [6.527115, 4.1826, 21.458379], [7.979633, 6.61848, 22.125556], [6.527115, 1.174456, 0.369633], [7.98374, 3.588562, 1.005318], [6.527115, 6.025843, 1.56302], [7.999637, 8.466581, 2.348221], [6.527115, 2.144401, 3.133184], [8.01469, 4.578708, 3.628415], [6.527115, 7.00526, 4.460706], [7.970207, 2.671497, 5.582618], [7.979603, 7.526045, 16.386162], [6.527115, 1.291014, 15.798241], [7.979572, 3.661213, 15.072534], [6.527115, 6.091131, 14.326353], [7.979499, -0.169719, 13.706235], [6.527115, 2.238259, 13.048376], [7.978815, 4.649275, 12.313128], [6.527115, 7.076913, 11.653339], [7.980745, 0.796492, 10.993808], [6.527115, 3.201548, 10.305861], [7.97759, 5.615872, 9.595464], [6.527115, 8.041117, 8.966983], [7.990697, 1.774563, 8.282212], [6.527115, 4.195778, 7.540117], [8.029902, 6.587004, 6.924503], [6.527115, 0.35417, 6.325006]]}, "relaxed_by_dft_angstrom": {"symbols": ["Ag", "Ag", "Ag", "Ag", "Ag", "Ag", "Ag", "Ag", "Ag", "Ag", "Ag", "Ag", "Ag", "Ag", "Ag", "Ag", "Ag", "Ag", "Ag", "Ag", "Ag", "Ag", "Ag", "Ag", "Ag", "Ag", "Ag", "Ag", "Ag", "Ag", "Ag", "Ag", "Ag", "Ag", "Ag", "Ag", "Ag", "Ag", "Ag", "Ag", "Ag", "Ag", "Ag", "Ag", "Ag", "Ag", "Ag", "Ag", "Ag", "Ag", "Ag", "Ag", "Ag", "Ag", "Ag", "Ag", "Ag", "Ag", "Ag", "Ag", "Ag", "Ag", "Ag", "Ag", "Ag", "Ag", "Ag", "Ag", "Ag", "Ag", "Ag", "Ag", "Ag", "Ag", "Ag", "Ag", "Ag", "Ag", "Br", "Ag", "Ag", "Ag", "Ag", "Ag", "Ag", "Ag", "Ag", "Ag", "Ag", "Ag", "Ag", "Ag", "Ag", "Ag", "Ag", "Ag"], "cell": [[8.707596, 0.0, 0.0], [0.0, 8.707596, 0.0], [0.0, -0.87076, 22.539511]], "positions": [[0.722071, 5.180897, 16.984485], [2.173317, 0.856217, 18.211486], [0.722342, 3.186159, 18.822174], [2.173317, 5.665779, 19.384025], [0.722177, -0.679772, 20.104574], [2.173317, 1.740306, 20.886583], [0.727813, 4.192054, 21.491599], [2.173317, 6.617055, 22.136781], [0.731979, 1.176768, 0.370992], [2.173317, 3.583991, 1.034926], [0.723935, 6.058783, 1.632065], [2.173317, 8.462686, 2.41694], [0.723498, 2.089476, 3.185568], [2.173317, 4.601316, 3.674121], [0.781699, 6.949193, 4.36816], [2.173317, 2.68341, 5.589694], [2.173317, 7.531837, 16.40824], [0.723343, 1.299793, 15.800873], [2.173317, 3.661709, 15.082123], [0.723713, 6.097662, 14.328701], [2.173317, -0.169027, 13.70808], [0.726532, 2.241161, 13.038416], [2.173317, 4.649638, 12.310076], [0.721463, 7.076984, 11.639283], [2.173317, 0.787288, 10.979032], [0.721938, 3.208021, 10.294692], [2.173317, 5.620883, 9.57499], [0.727882, 8.052707, 8.921583], [2.173317, 1.779837, 8.269816], [0.722129, 4.193863, 7.513861], [2.173317, 6.574113, 6.817996], [0.732906, 0.326806, 6.185745], [3.624563, 5.180897, 16.984485], [5.07199, 0.848982, 18.208565], [3.624292, 3.186159, 18.822174], [5.07392, 5.665059, 19.386047], [3.624457, -0.679772, 20.104574], [5.073163, 1.734936, 20.880025], [3.618821, 4.192054, 21.491599], [5.076824, 6.617452, 22.129257], [3.614655, 1.176768, 0.370992], [5.070934, 3.585888, 1.010669], [3.622699, 6.058783, 1.632065], [5.051277, 8.473096, 2.344227], [3.623136, 2.089476, 3.185568], [5.037387, 4.571059, 3.628508], [3.564935, 6.949193, 4.36816], [5.079592, 2.684503, 5.588983], [5.074176, 7.530924, 16.400549], [3.623291, 1.299793, 15.800873], [5.075926, 3.659532, 15.079077], [3.622921, 6.097662, 14.328701], [5.074254, -0.166167, 13.712883], [3.620102, 2.241161, 13.038416], [5.075687, 4.648527, 12.318245], [3.625171, 7.076984, 11.639283], [5.075101, 0.791605, 10.99337], [3.624696, 3.208021, 10.294692], [5.077178, 5.611701, 9.596006], [3.618752, 8.052707, 8.921583], [5.062391, 1.76933, 8.279553], [3.624505, 4.193863, 7.513861], [5.016567, 6.583312, 6.924284], [3.613728, 0.326806, 6.185745], [6.527115, 5.184476, 16.982551], [7.98224, 0.848982, 18.208565], [6.527115, 3.178309, 18.805145], [7.98031, 5.665059, 19.386047], [6.527115, -0.679437, 20.099018], [7.981067, 1.734936, 20.880025], [6.527115, 4.178921, 21.45451], [7.977406, 6.617452, 22.129257], [6.527115, 1.177284, 0.367093], [7.983296, 3.585888, 1.010669], [6.527115, 6.022626, 1.560787], [8.002953, 8.473096, 2.344227], [6.527115, 2.129566, 3.148649], [8.016843, 4.571059, 3.628508], [6.527115, 6.99811, 4.475199], [7.974638, 2.684503, 5.588983], [7.980054, 7.530924, 16.400549], [6.527115, 1.300429, 15.806278], [7.978304, 3.659532, 15.079077], [6.527115, 6.098553, 14.331627], [7.979976, -0.166167, 13.712883], [6.527115, 2.239785, 13.047749], [7.978543, 4.648527, 12.318245], [6.527115, 7.076762, 11.652325], [7.979129, 0.791605, 10.99337], [6.527115, 3.198176, 10.301037], [7.977052, 5.611701, 9.596006], [6.527115, 8.035691, 8.953014], [7.991839, 1.76933, 8.279553], [6.527115, 4.201566, 7.530612], [8.037663, 6.583312, 6.924284], [6.527115, 0.369734, 6.310243]]}}, {"cell": "clean Σ5(100) twist boundary", "dft_version": "0.2.0", "k_mesh": [4, 4, 2], "energy_eV": -760389.0121489483, "stress_GPa": [[1.06, -0.0286, 0.0035], [-0.0286, 1.1029, 0.0017], [0.0035, 0.0017, 0.3469]], "total_site_moment_bohr_magnetons": 0.0, "start_made_by": "relaxation in the learned potential PET-OMat", "start_angstrom": {"symbols": ["Ag", "Ag", "Ag", "Ag", "Ag", "Ag", "Ag", "Ag", "Ag", "Ag", "Ag", "Ag", "Ag", "Ag", "Ag", "Ag", "Ag", "Ag", "Ag", "Ag", "Ag", "Ag", "Ag", "Ag", "Ag", "Ag", "Ag", "Ag", "Ag", "Ag", "Ag", "Ag", "Ag", "Ag", "Ag", "Ag", "Ag", "Ag", "Ag", "Ag", "Ag", "Ag", "Ag", "Ag", "Ag", "Ag", "Ag", "Ag", "Ag", "Ag", "Ag", "Ag", "Ag", "Ag", "Ag", "Ag", "Ag", "Ag", "Ag", "Ag", "Ag", "Ag", "Ag", "Ag", "Ag", "Ag", "Ag", "Ag", "Ag", "Ag", "Ag", "Ag", "Ag", "Ag", "Ag", "Ag", "Ag", "Ag", "Ag", "Ag", "Ag", "Ag", "Ag", "Ag", "Ag", "Ag", "Ag", "Ag", "Ag", "Ag", "Ag", "Ag", "Ag", "Ag", "Ag", "Ag", "Ag", "Ag", "Ag", "Ag"], "cell": [[8.707596, -2.902532, 0.0], [2.902532, 8.707596, 0.0], [2.322026, 1.161013, 21.199068]], "positions": [[11.021211, 4.079211, 16.88076], [5.206446, 4.1582, 17.155065], [5.296016, 6.994522, 17.153913], [2.237293, 1.16633, 17.154943], [11.03289, 1.100667, 17.155405], [12.455213, 5.500447, 19.139728], [6.668747, 5.534104, 19.210138], [9.589259, 2.657854, 19.149111], [3.795747, 2.606174, 19.139265], [3.732892, 5.552141, 19.139755], [-0.008127, 0.016319, 0.010571], [8.709951, 0.014754, 0.010355], [8.705249, 2.922838, 0.026208], [5.210651, 4.075877, 21.194002], [2.883923, 5.822948, 0.010787], [1.460686, 1.498269, 2.080482], [10.183007, 1.446574, 2.080454], [10.120153, 4.392542, 2.080945], [4.32664, 4.340861, 2.071099], [7.247153, 1.464612, 2.010072], [2.894688, 2.919504, 4.33945], [2.883009, 5.898048, 4.064805], [11.678606, 5.832385, 4.065267], [8.619883, 0.004194, 4.066297], [8.709453, 2.840515, 4.065145], [4.288993, 7.327638, 14.664679], [9.570921, -0.274099, 14.938984], [9.044216, 3.734495, 14.664339], [11.366513, 2.102775, 14.664801], [4.868726, 3.152712, 14.665831], [9.279566, 1.719918, 12.680479], [2.859581, 2.92118, 12.670633], [11.018485, 4.080808, 12.609606], [4.670999, 5.236505, 12.680016], [12.765568, 6.440314, 12.679989], [11.311748, 2.048092, 10.610105], [4.931215, 3.218429, 10.609889], [4.352328, 7.274881, 10.625742], [9.563571, -0.276166, 10.594468], [8.984685, 3.780286, 10.610321], [4.636334, 5.278797, 8.539731], [1.150331, 0.558401, 8.540221], [9.2449, 1.762211, 8.540194], [2.897414, 2.917907, 8.610604], [11.056318, 4.077535, 8.549577], [9.626907, -0.328923, 6.555531], [9.047174, 3.846004, 6.554378], [2.549387, 4.89594, 6.555409], [4.871683, 3.26422, 6.555871], [4.344979, 7.272814, 6.281226], [5.216147, 1.176679, 16.88076], [11.01151, 7.060732, 17.155065], [8.198548, 1.189458, 17.153913], [8.042357, 4.068862, 17.154943], [8.130358, 6.905731, 17.155405], [6.650149, 2.597915, 19.139728], [9.571279, -0.27096, 19.210138], [6.686728, 8.462918, 19.149111], [9.600811, 5.508705, 19.139265], [6.635424, -0.252923, 19.139755], [5.796937, 2.918851, 0.010571], [5.807419, 5.819818, 0.010355], [2.900185, 0.020306, 0.026208], [11.015715, 6.978409, 21.194002], [5.786455, 0.017884, 0.010787], [7.26575, 4.400801, 2.080482], [7.280476, 7.251638, 2.080454], [4.315089, 1.49001, 2.080945], [7.229172, -1.464203, 2.071099], [4.344621, 7.269675, 2.010072], [8.699752, 5.822036, 4.33945], [5.785541, 0.092984, 4.064805], [5.873543, 2.929853, 4.065267], [5.717351, 5.809258, 4.066297], [2.904389, -0.062016, 4.065145], [7.191525, 1.522574, 14.664679], [6.668389, 5.530965, 14.938984], [3.239152, 0.831964, 14.664339], [8.463981, 7.907839, 14.664801], [10.673789, 6.055243, 14.665831], [6.377034, 7.524982, 12.680479], [8.664645, 5.823712, 12.670633], [5.213421, 1.178276, 12.609606], [7.573531, -0.568559, 12.680016], [6.960504, 3.537782, 12.679989], [5.506684, -0.85444, 10.610105], [10.736278, 6.120961, 10.609889], [7.25486, 1.469817, 10.625742], [6.661039, 5.528898, 10.594468], [3.179621, 0.877754, 10.610321], [7.538866, -0.526266, 8.539731], [6.955395, 3.460933, 8.540221], [6.342368, 7.567275, 8.540194], [8.702478, 5.820439, 8.610604], [5.251254, 1.175003, 8.549577], [6.724375, 5.476141, 6.555531], [3.24211, 0.943472, 6.554378], [5.451919, -0.909124, 6.555409], [10.676747, 6.166752, 6.555871], [7.247511, 1.46775, 6.281226]]}, "relaxed_by_dft_angstrom": {"symbols": ["Ag", "Ag", "Ag", "Ag", "Ag", "Ag", "Ag", "Ag", "Ag", "Ag", "Ag", "Ag", "Ag", "Ag", "Ag", "Ag", "Ag", "Ag", "Ag", "Ag", "Ag", "Ag", "Ag", "Ag", "Ag", "Ag", "Ag", "Ag", "Ag", "Ag", "Ag", "Ag", "Ag", "Ag", "Ag", "Ag", "Ag", "Ag", "Ag", "Ag", "Ag", "Ag", "Ag", "Ag", "Ag", "Ag", "Ag", "Ag", "Ag", "Ag", "Ag", "Ag", "Ag", "Ag", "Ag", "Ag", "Ag", "Ag", "Ag", "Ag", "Ag", "Ag", "Ag", "Ag", "Ag", "Ag", "Ag", "Ag", "Ag", "Ag", "Ag", "Ag", "Ag", "Ag", "Ag", "Ag", "Ag", "Ag", "Ag", "Ag", "Ag", "Ag", "Ag", "Ag", "Ag", "Ag", "Ag", "Ag", "Ag", "Ag", "Ag", "Ag", "Ag", "Ag", "Ag", "Ag", "Ag", "Ag", "Ag", "Ag"], "cell": [[8.707596, -2.902532, 0.0], [2.902532, 8.707596, 0.0], [2.322026, 1.161013, 21.199068]], "positions": [[11.021211, 4.079211, 16.88076], [5.206446, 4.1582, 17.155065], [5.296016, 6.994522, 17.153913], [2.237293, 1.16633, 17.154943], [11.03289, 1.100667, 17.155405], [12.455213, 5.500447, 19.139728], [6.668747, 5.534104, 19.210138], [9.58926, 2.657854, 19.149111], [3.795747, 2.606173, 19.139265], [3.732892, 5.552141, 19.139755], [-0.008127, 0.016319, 0.010571], [8.709951, 0.014754, 0.010355], [8.705249, 2.922838, 0.026208], [5.210651, 4.075877, 21.194002], [2.883923, 5.822948, 0.010787], [1.460686, 1.498269, 2.080482], [10.183007, 1.446574, 2.080455], [10.120153, 4.392542, 2.080945], [4.32664, 4.340861, 2.071099], [7.247153, 1.464611, 2.010072], [2.894688, 2.919504, 4.33945], [2.883009, 5.898048, 4.064805], [11.678607, 5.832385, 4.065267], [8.619883, 0.004194, 4.066297], [8.709453, 2.840515, 4.065145], [4.288993, 7.327638, 14.664679], [9.570921, -0.274099, 14.938984], [9.044217, 3.734495, 14.664339], [11.366513, 2.102775, 14.664801], [4.868726, 3.152711, 14.665831], [9.279566, 1.719918, 12.680479], [2.859581, 2.92118, 12.670633], [11.018485, 4.080808, 12.609606], [4.670999, 5.236505, 12.680016], [12.765568, 6.440314, 12.679989], [11.311748, 2.048092, 10.610105], [4.931215, 3.218429, 10.609889], [4.352328, 7.274881, 10.625742], [9.563571, -0.276166, 10.594468], [8.984685, 3.780286, 10.610321], [4.636334, 5.278797, 8.539731], [1.150331, 0.558401, 8.540221], [9.2449, 1.762211, 8.540194], [2.897414, 2.917907, 8.610604], [11.056318, 4.077535, 8.549577], [9.626907, -0.328923, 6.555531], [9.047174, 3.846004, 6.554379], [2.549387, 4.89594, 6.555409], [4.871683, 3.26422, 6.555871], [4.344979, 7.272814, 6.281226], [5.216147, 1.176679, 16.88076], [11.01151, 7.060732, 17.155065], [8.198548, 1.189458, 17.153913], [8.042357, 4.068862, 17.154943], [8.130358, 6.905731, 17.155405], [6.650149, 2.597915, 19.139728], [9.571279, -0.27096, 19.210138], [6.686728, 8.462918, 19.149111], [9.600811, 5.508705, 19.139265], [6.635424, -0.252923, 19.139755], [5.796937, 2.918851, 0.010571], [5.807419, 5.819818, 0.010355], [2.900185, 0.020306, 0.026208], [11.015715, 6.978409, 21.194002], [5.786455, 0.017884, 0.010787], [7.26575, 4.400801, 2.080482], [7.280475, 7.251638, 2.080455], [4.315089, 1.49001, 2.080945], [7.229172, -1.464203, 2.071099], [4.344621, 7.269675, 2.010072], [8.699752, 5.822036, 4.33945], [5.785541, 0.092984, 4.064805], [5.873543, 2.929853, 4.065267], [5.717351, 5.809258, 4.066297], [2.904389, -0.062017, 4.065145], [7.191525, 1.522574, 14.664679], [6.668389, 5.530965, 14.938984], [3.239153, 0.831963, 14.664339], [8.463981, 7.907839, 14.664801], [10.67379, 6.055243, 14.665831], [6.377034, 7.524982, 12.680479], [8.664645, 5.823712, 12.670633], [5.213421, 1.178276, 12.609606], [7.573531, -0.568559, 12.680016], [6.960504, 3.537782, 12.679989], [5.506684, -0.85444, 10.610105], [10.736279, 6.120961, 10.609889], [7.25486, 1.469817, 10.625742], [6.661039, 5.528898, 10.594468], [3.179621, 0.877754, 10.610321], [7.538866, -0.526267, 8.539731], [6.955395, 3.460933, 8.540221], [6.342368, 7.567275, 8.540194], [8.702478, 5.820439, 8.610604], [5.251254, 1.175003, 8.549577], [6.724375, 5.476141, 6.555531], [3.24211, 0.943472, 6.554379], [5.451919, -0.909124, 6.555409], [10.676747, 6.166752, 6.555871], [7.247511, 1.46775, 6.281226]]}}, {"cell": "Σ5(100) twist boundary with one Br", "site": "in place of one Ag, 0.1 Å from site 2, 12 neighbours at 2.99–3.23 Å and the next at 4.04", "energy_from_the_grain_eV": -0.612, "k_mesh": [4, 4, 2], "energy_eV": -755577.9668091199, "stress_GPa": [[0.514, -0.0184, -0.0262], [-0.0184, 0.5412, -0.004], [-0.0262, -0.004, -0.2696]], "total_site_moment_bohr_magnetons": 0.0, "start_made_by": "relaxation in the learned potential PET-OMat", "start_angstrom": {"symbols": ["Ag", "Ag", "Ag", "Ag", "Ag", "Ag", "Ag", "Ag", "Ag", "Ag", "Ag", "Ag", "Ag", "Ag", "Ag", "Ag", "Ag", "Ag", "Ag", "Ag", "Ag", "Ag", "Ag", "Ag", "Ag", "Ag", "Ag", "Ag", "Ag", "Ag", "Ag", "Ag", "Ag", "Ag", "Ag", "Ag", "Ag", "Ag", "Ag", "Ag", "Ag", "Ag", "Ag", "Ag", "Ag", "Ag", "Ag", "Ag", "Ag", "Ag", "Br", "Ag", "Ag", "Ag", "Ag", "Ag", "Ag", "Ag", "Ag", "Ag", "Ag", "Ag", "Ag", "Ag", "Ag", "Ag", "Ag", "Ag", "Ag", "Ag", "Ag", "Ag", "Ag", "Ag", "Ag", "Ag", "Ag", "Ag", "Ag", "Ag", "Ag", "Ag", "Ag", "Ag", "Ag", "Ag", "Ag", "Ag", "Ag", "Ag", "Ag", "Ag", "Ag", "Ag", "Ag", "Ag", "Ag", "Ag", "Ag", "Ag"], "cell": [[8.707596, -2.902532, 0.0], [2.902532, 8.707596, 0.0], [2.322026, 1.161013, 21.199068]], "positions": [[11.022383, 4.083861, 16.892633], [5.198629, 4.247822, 17.147486], [5.296864, 7.032622, 17.167401], [2.162859, 1.168778, 17.152627], [11.062462, 1.113308, 17.1726], [12.45813, 5.503318, 19.167366], [6.671289, 5.542238, 19.224244], [9.593641, 2.670381, 19.177876], [3.775653, 2.641597, 19.203202], [3.731431, 5.562338, 19.166487], [-0.009722, 0.027949, 0.036174], [8.702256, 0.030217, 0.047089], [8.708643, 2.930607, 0.048932], [5.216934, 4.088913, 21.218707], [2.878617, 5.819603, 0.047919], [1.466805, 1.507537, 2.100966], [10.185588, 1.451579, 2.103704], [10.125698, 4.400356, 2.103111], [4.327668, 4.349069, 2.094858], [7.247001, 1.475469, 2.032038], [2.897373, 2.924763, 4.352707], [2.883253, 5.908591, 4.082442], [11.684487, 5.844397, 4.079163], [8.620528, 0.013641, 4.080965], [8.710765, 2.847902, 4.074786], [4.285339, 7.324462, 14.669748], [9.568935, -0.272436, 14.937081], [9.044873, 3.732315, 14.671847], [11.365196, 2.10162, 14.669987], [4.886546, 3.226086, 14.599197], [9.299991, 1.727618, 12.653752], [2.855547, 2.925244, 12.652509], [11.016613, 4.080521, 12.609627], [4.660911, 5.256234, 12.652955], [12.742428, 6.431575, 12.654546], [11.310889, 2.049609, 10.596269], [4.930696, 3.218135, 10.600267], [4.348554, 7.274668, 10.61312], [9.561415, -0.278053, 10.583484], [8.986295, 3.778129, 10.596387], [4.635333, 5.278852, 8.534394], [1.149326, 0.555216, 8.536519], [9.24296, 1.758409, 8.535469], [2.896911, 2.915882, 8.611301], [11.056223, 4.075843, 8.542961], [9.626503, -0.334054, 6.562316], [9.045778, 3.843702, 6.560792], [2.547791, 4.890967, 6.559872], [4.869439, 3.259142, 6.564664], [4.345963, 7.274642, 6.285482], [5.218795, 1.182073, 16.774657], [10.98957, 7.062252, 17.170732], [8.281998, 1.205576, 17.147451], [8.048262, 4.047269, 17.172093], [8.144177, 6.829498, 17.147893], [6.68171, 2.629148, 19.203807], [9.573271, -0.263309, 19.225962], [6.661855, 8.445864, 19.214916], [9.609898, 5.514295, 19.16714], [6.661026, -0.273638, 19.201301], [5.807286, 2.940166, 0.047286], [5.808177, 5.822859, 0.036109], [2.904246, 0.028468, 0.042998], [11.029445, 6.979202, 21.229505], [5.794336, 0.023369, 0.036657], [7.270662, 4.41282, 2.103046], [7.283011, 7.260384, 2.101208], [4.318646, 1.498473, 2.101715], [7.231248, -1.455823, 2.093832], [4.346643, 7.279983, 2.028687], [8.702868, 5.828364, 4.354034], [5.787154, 0.103663, 4.079925], [5.878149, 2.942453, 4.081667], [5.717666, 5.820169, 4.078633], [2.907515, -0.054941, 4.077123], [7.263929, 1.502908, 14.596846], [6.668604, 5.530765, 14.935782], [3.16051, 0.849707, 14.59875], [8.441048, 7.833833, 14.595327], [10.670835, 6.05497, 14.674205], [6.368867, 7.521924, 12.662166], [8.672307, 5.80219, 12.644127], [5.211123, 1.17858, 12.604261], [7.574369, -0.574626, 12.662111], [6.965395, 3.541171, 12.662854], [5.504391, -0.855201, 10.601389], [10.733849, 6.118315, 10.596114], [7.254147, 1.468606, 10.617937], [6.659804, 5.52783, 10.583504], [3.177894, 0.876813, 10.601436], [7.535942, -0.526943, 8.537157], [6.954383, 3.457959, 8.539384], [6.34089, 7.565414, 8.538524], [8.700349, 5.819363, 8.607774], [5.251152, 1.172415, 8.550052], [6.724034, 5.470443, 6.560037], [3.241283, 0.943303, 6.561114], [5.446443, -0.911365, 6.559542], [10.672436, 6.165645, 6.561285], [7.246785, 1.468159, 6.28742]]}, "relaxed_by_dft_angstrom": {"symbols": ["Ag", "Ag", "Ag", "Ag", "Ag", "Ag", "Ag", "Ag", "Ag", "Ag", "Ag", "Ag", "Ag", "Ag", "Ag", "Ag", "Ag", "Ag", "Ag", "Ag", "Ag", "Ag", "Ag", "Ag", "Ag", "Ag", "Ag", "Ag", "Ag", "Ag", "Ag", "Ag", "Ag", "Ag", "Ag", "Ag", "Ag", "Ag", "Ag", "Ag", "Ag", "Ag", "Ag", "Ag", "Ag", "Ag", "Ag", "Ag", "Ag", "Ag", "Br", "Ag", "Ag", "Ag", "Ag", "Ag", "Ag", "Ag", "Ag", "Ag", "Ag", "Ag", "Ag", "Ag", "Ag", "Ag", "Ag", "Ag", "Ag", "Ag", "Ag", "Ag", "Ag", "Ag", "Ag", "Ag", "Ag", "Ag", "Ag", "Ag", "Ag", "Ag", "Ag", "Ag", "Ag", "Ag", "Ag", "Ag", "Ag", "Ag", "Ag", "Ag", "Ag", "Ag", "Ag", "Ag", "Ag", "Ag", "Ag", "Ag"], "cell": [[8.707596, -2.902532, 0.0], [2.902532, 8.707596, 0.0], [2.322026, 1.161013, 21.199068]], "positions": [[11.022646, 4.084874, 16.884159], [5.210637, 4.247203, 17.151512], [5.287103, 7.038259, 17.168304], [2.162326, 1.178609, 17.157169], [11.06999, 1.121148, 17.170353], [12.455052, 5.507091, 19.169535], [6.670569, 5.540939, 19.232519], [9.593998, 2.668602, 19.185341], [3.773275, 2.646085, 19.21735], [3.734328, 5.561442, 19.170082], [-0.011307, 0.033289, 0.043485], [8.704611, 0.03128, 0.056398], [8.709283, 2.929906, 0.050738], [5.219356, 4.090351, 21.230013], [2.873501, 5.821801, 0.055385], [1.467884, 1.506396, 2.107202], [10.184937, 1.452972, 2.108539], [10.124826, 4.401488, 2.106798], [4.32689, 4.349154, 2.102222], [7.249206, 1.471304, 2.034732], [2.896716, 2.928017, 4.357233], [2.882075, 5.90662, 4.086828], [11.679693, 5.841475, 4.079852], [8.624253, 0.010573, 4.086269], [8.712687, 2.847748, 4.077707], [4.289013, 7.314139, 14.664732], [9.570641, -0.272593, 14.937043], [9.038558, 3.748247, 14.665168], [11.349316, 2.102082, 14.662095], [4.876957, 3.241772, 14.594779], [9.296587, 1.733392, 12.644658], [2.852052, 2.919101, 12.645563], [11.017289, 4.081398, 12.598938], [4.65337, 5.257132, 12.641626], [12.744117, 6.423904, 12.643148], [11.305029, 2.046872, 10.592844], [4.9277, 3.218824, 10.596069], [4.351244, 7.270992, 10.604702], [9.560332, -0.280196, 10.578626], [8.984547, 3.779923, 10.592142], [4.631927, 5.277656, 8.529613], [1.154025, 0.553827, 8.533306], [9.241997, 1.758449, 8.53392], [2.895609, 2.916015, 8.611178], [11.05456, 4.07718, 8.54667], [9.627283, -0.332855, 6.56118], [9.048828, 3.842569, 6.557882], [2.547032, 4.895215, 6.560162], [4.872405, 3.258931, 6.562455], [4.343833, 7.273013, 6.278492], [5.22531, 1.177186, 16.749416], [10.982951, 7.056921, 17.167279], [8.286214, 1.199725, 17.150111], [8.057957, 4.045756, 17.171906], [8.131403, 6.832296, 17.152021], [6.684872, 2.633938, 19.220472], [9.572116, -0.261766, 19.232568], [6.655989, 8.444427, 19.231787], [9.606335, 5.516391, 19.169783], [6.665367, -0.275857, 19.217648], [5.810808, 2.938949, 0.057102], [5.803305, 5.820128, 0.044095], [2.905306, 0.028249, 0.0493], [11.026727, 6.974932, 21.238724], [5.793545, 0.021108, 0.044882], [7.269239, 4.406936, 2.105651], [7.281028, 7.25617, 2.105787], [4.320405, 1.498035, 2.109154], [7.230791, -1.455534, 2.099278], [4.344789, 7.27897, 2.032042], [8.701165, 5.824368, 4.35954], [5.787296, 0.096411, 4.079107], [5.87708, 2.938611, 4.084582], [5.720362, 5.816462, 4.081035], [2.906334, -0.053936, 4.077213], [7.276593, 1.508558, 14.594448], [6.666705, 5.530832, 14.935924], [3.150292, 0.846055, 14.592959], [8.444723, 7.818278, 14.587316], [10.683165, 6.058965, 14.665763], [6.372895, 7.518771, 12.655657], [8.677002, 5.803221, 12.629359], [5.212235, 1.179189, 12.60315], [7.576416, -0.568305, 12.655817], [6.957845, 3.542296, 12.657859], [5.506382, -0.853455, 10.596371], [10.737971, 6.122098, 10.591285], [7.252451, 1.471085, 10.610585], [6.657756, 5.525534, 10.577912], [3.181436, 0.873846, 10.596126], [7.535767, -0.527635, 8.533563], [6.955596, 3.461216, 8.536754], [6.343908, 7.56315, 8.536746], [8.70165, 5.820705, 8.607323], [5.251473, 1.174889, 8.548283], [6.723474, 5.474107, 6.558711], [3.244729, 0.941002, 6.556822], [5.453054, -0.906894, 6.557747], [10.679389, 6.161819, 6.560905], [7.249689, 1.47218, 6.282922]]}}, {"cell": "Σ5(100) twist boundary with one Br", "site": "in place of one Ag, 0.2 Å from site 1, with like sites only 2.71 Å apart, 10 neighbours at 2.68–3.18 Å and the next at 3.61", "energy_from_the_grain_eV": -0.611, "k_mesh": [4, 4, 2], "energy_eV": -755577.9690355762, "stress_GPa": [[0.4594, 0.006, -0.0972], [0.006, 0.5702, 0.0548], [-0.0972, 0.0548, -0.2218]], "total_site_moment_bohr_magnetons": 0.0, "start_made_by": "relaxation in the learned potential PET-OMat", "start_angstrom": {"symbols": ["Ag", "Ag", "Br", "Ag", "Ag", "Ag", "Ag", "Ag", "Ag", "Ag", "Ag", "Ag", "Ag", "Ag", "Ag", "Ag", "Ag", "Ag", "Ag", "Ag", "Ag", "Ag", "Ag", "Ag", "Ag", "Ag", "Ag", "Ag", "Ag", "Ag", "Ag", "Ag", "Ag", "Ag", "Ag", "Ag", "Ag", "Ag", "Ag", "Ag", "Ag", "Ag", "Ag", "Ag", "Ag", "Ag", "Ag", "Ag", "Ag", "Ag", "Ag", "Ag", "Ag", "Ag", "Ag", "Ag", "Ag", "Ag", "Ag", "Ag", "Ag", "Ag", "Ag", "Ag", "Ag", "Ag", "Ag", "Ag", "Ag", "Ag", "Ag", "Ag", "Ag", "Ag", "Ag", "Ag", "Ag", "Ag", "Ag", "Ag", "Ag", "Ag", "Ag", "Ag", "Ag", "Ag", "Ag", "Ag", "Ag", "Ag", "Ag", "Ag", "Ag", "Ag", "Ag", "Ag", "Ag", "Ag", "Ag", "Ag"], "cell": [[8.707596, -2.902532, 0.0], [2.902532, 8.707596, 0.0], [2.322026, 1.161013, 21.199068]], "positions": [[10.871345, 4.069078, 16.866017], [5.234264, 4.026414, 17.233211], [5.323964, 6.995804, 16.982682], [2.336819, 1.262727, 17.196411], [11.068681, 1.136874, 17.16661], [12.507285, 5.509201, 19.207136], [6.756204, 5.484141, 19.237231], [9.625548, 2.625309, 19.173732], [3.831551, 2.587323, 19.199239], [3.760302, 5.513075, 19.200156], [0.045229, -0.011653, 0.034575], [8.747498, -0.012272, 0.056682], [8.759, 2.902186, 0.049698], [5.26221, 4.054826, 21.214992], [2.944785, 5.796307, 0.024775], [1.510691, 1.471003, 2.101963], [10.230242, 1.426684, 2.099351], [10.167263, 4.37028, 2.107465], [4.373978, 4.31361, 2.089376], [7.294685, 1.451128, 2.033898], [2.911971, 2.905696, 4.349569], [2.938101, 5.874047, 4.068279], [11.718714, 5.814493, 4.087101], [8.657627, -0.017986, 4.06921], [8.764743, 2.814144, 4.094563], [4.166541, 7.398275, 14.6003], [9.535438, -0.270809, 14.936218], [9.014196, 3.752239, 14.634769], [11.295574, 2.110619, 14.642795], [4.832701, 3.202207, 14.678156], [9.227984, 1.740206, 12.658633], [2.823193, 2.96948, 12.642475], [10.961438, 4.121006, 12.596307], [4.628623, 5.269753, 12.679446], [12.699227, 6.495755, 12.670309], [11.269194, 2.087042, 10.598088], [4.889458, 3.252863, 10.599867], [4.304042, 7.310209, 10.623492], [9.519465, -0.244366, 10.58096], [8.943043, 3.812428, 10.603267], [4.59022, 5.30915, 8.537435], [1.104996, 0.58624, 8.543254], [9.203419, 1.793116, 8.542643], [2.863709, 2.953659, 8.607266], [11.015411, 4.112034, 8.543372], [9.594093, -0.298522, 6.575079], [8.996108, 3.8768, 6.569353], [2.496241, 4.925968, 6.552325], [4.837158, 3.299276, 6.546679], [4.324784, 7.284229, 6.290594], [5.267064, 1.134783, 16.884319], [11.142588, 7.015141, 17.186485], [8.228747, 1.140325, 17.159282], [8.028582, 3.992789, 17.154038], [8.334951, 6.818335, 17.100409], [6.704025, 2.549558, 19.183709], [9.615388, -0.278859, 19.244945], [6.77608, 8.4429, 19.176702], [9.658224, 5.468165, 19.161797], [6.6911, -0.295967, 19.147882], [5.854843, 2.887003, 0.045436], [5.858529, 5.78831, 0.027031], [2.955265, -0.008281, 0.058304], [11.055268, 6.959924, 21.228517], [5.831982, -0.008833, 0.039709], [7.314792, 4.373152, 2.103543], [7.321662, 7.225907, 2.100041], [4.356601, 1.468684, 2.103185], [7.274754, -1.493566, 2.087984], [4.391738, 7.249048, 2.03169], [8.716257, 5.809733, 4.352394], [5.837941, 0.068115, 4.064279], [5.912203, 2.908844, 4.088374], [5.755924, 5.785531, 4.071329], [2.958771, -0.090107, 4.093612], [7.165396, 1.555249, 14.681244], [6.732715, 5.460322, 14.828916], [3.182597, 0.926375, 14.625121], [8.376646, 7.970738, 14.633391], [10.552233, 6.121468, 14.692532], [6.31446, 7.570035, 12.670865], [8.617526, 5.868976, 12.6374], [5.173115, 1.222682, 12.598585], [7.52054, -0.524926, 12.672628], [6.918219, 3.545741, 12.655116], [5.456792, -0.814457, 10.59907], [10.687196, 6.160501, 10.601452], [7.20764, 1.498014, 10.610266], [6.612404, 5.562047, 10.586291], [3.133108, 0.914994, 10.603062], [7.492719, -0.496853, 8.530685], [6.91175, 3.489002, 8.541949], [6.299105, 7.600434, 8.546862], [8.664429, 5.854951, 8.610968], [5.209382, 1.20731, 8.537543], [6.688714, 5.508796, 6.578296], [3.190872, 0.973234, 6.566792], [5.398472, -0.881517, 6.551967], [10.642099, 6.198891, 6.547305], [7.227743, 1.478099, 6.287255]]}, "relaxed_by_dft_angstrom": {"symbols": ["Ag", "Ag", "Br", "Ag", "Ag", "Ag", "Ag", "Ag", "Ag", "Ag", "Ag", "Ag", "Ag", "Ag", "Ag", "Ag", "Ag", "Ag", "Ag", "Ag", "Ag", "Ag", "Ag", "Ag", "Ag", "Ag", "Ag", "Ag", "Ag", "Ag", "Ag", "Ag", "Ag", "Ag", "Ag", "Ag", "Ag", "Ag", "Ag", "Ag", "Ag", "Ag", "Ag", "Ag", "Ag", "Ag", "Ag", "Ag", "Ag", "Ag", "Ag", "Ag", "Ag", "Ag", "Ag", "Ag", "Ag", "Ag", "Ag", "Ag", "Ag", "Ag", "Ag", "Ag", "Ag", "Ag", "Ag", "Ag", "Ag", "Ag", "Ag", "Ag", "Ag", "Ag", "Ag", "Ag", "Ag", "Ag", "Ag", "Ag", "Ag", "Ag", "Ag", "Ag", "Ag", "Ag", "Ag", "Ag", "Ag", "Ag", "Ag", "Ag", "Ag", "Ag", "Ag", "Ag", "Ag", "Ag", "Ag", "Ag"], "cell": [[8.707596, -2.902532, 0.0], [2.902532, 8.707596, 0.0], [2.322026, 1.161013, 21.199068]], "positions": [[10.872203, 4.071764, 16.87213], [5.229464, 4.009834, 17.231206], [5.348562, 6.981221, 16.947402], [2.344529, 1.269335, 17.193076], [11.065183, 1.144012, 17.168989], [12.507237, 5.508429, 19.210995], [6.754334, 5.481989, 19.252277], [9.626985, 2.624074, 19.181547], [3.829551, 2.586329, 19.205562], [3.761996, 5.512384, 19.208028], [0.048479, -0.013427, 0.039628], [8.745916, -0.013437, 0.06323], [8.760506, 2.905338, 0.052313], [5.254969, 4.055201, 21.226307], [2.942568, 5.798482, 0.030251], [1.511033, 1.469596, 2.109653], [10.225901, 1.426555, 2.106192], [10.16811, 4.372495, 2.112833], [4.370546, 4.312657, 2.094441], [7.293417, 1.453336, 2.033323], [2.911954, 2.904432, 4.354981], [2.935629, 5.872161, 4.070556], [11.717256, 5.816819, 4.087765], [8.657584, -0.017191, 4.073322], [8.762589, 2.818232, 4.095461], [4.159879, 7.399739, 14.579685], [9.52934, -0.266995, 14.936847], [9.017626, 3.749583, 14.6407], [11.295476, 2.104775, 14.639518], [4.831827, 3.206558, 14.672347], [9.226068, 1.740129, 12.656053], [2.825394, 2.969061, 12.629162], [10.956195, 4.119958, 12.58772], [4.627506, 5.26985, 12.671295], [12.693762, 6.500699, 12.663531], [11.267492, 2.085764, 10.593004], [4.891587, 3.254249, 10.593226], [4.302739, 7.312528, 10.618452], [9.516902, -0.244331, 10.57936], [8.943006, 3.81208, 10.599955], [4.588556, 5.309581, 8.534564], [1.104033, 0.589784, 8.54226], [9.204919, 1.790439, 8.542798], [2.865301, 2.952867, 8.607965], [11.013326, 4.113318, 8.544872], [9.592158, -0.297032, 6.573657], [8.9997, 3.871196, 6.566406], [2.497571, 4.925446, 6.549901], [4.843927, 3.296655, 6.546499], [4.324934, 7.285723, 6.286524], [5.268029, 1.135941, 16.88091], [11.147019, 7.014768, 17.183496], [8.224935, 1.145475, 17.160872], [8.033, 3.997112, 17.15565], [8.344923, 6.831743, 17.111883], [6.704292, 2.557669, 19.192857], [9.614831, -0.282303, 19.250848], [6.773901, 8.441258, 19.185864], [9.658256, 5.468608, 19.166247], [6.693439, -0.291455, 19.156047], [5.853043, 2.885767, 0.05173], [5.858641, 5.784158, 0.033542], [2.958175, -0.010104, 0.06425], [11.056742, 6.959497, 21.237225], [5.831213, -0.009775, 0.044376], [7.314483, 4.369519, 2.108977], [7.321741, 7.219424, 2.10304], [4.355514, 1.465054, 2.104409], [7.278176, -1.490326, 2.087984], [4.393853, 7.248297, 2.036069], [8.719683, 5.810464, 4.35778], [5.837446, 0.06228, 4.06231], [5.90528, 2.905499, 4.089095], [5.758863, 5.781037, 4.07302], [2.962275, -0.091169, 4.097032], [7.164683, 1.555569, 14.683914], [6.738444, 5.452746, 14.817038], [3.177373, 0.93485, 14.618434], [8.36796, 7.968058, 14.635677], [10.546299, 6.124383, 14.692622], [6.314075, 7.572156, 12.665906], [8.617114, 5.870011, 12.631305], [5.173891, 1.222482, 12.591994], [7.513675, -0.520579, 12.669396], [6.920591, 3.542071, 12.650497], [5.45528, -0.814066, 10.593309], [10.684248, 6.164364, 10.597583], [7.208162, 1.49934, 10.604077], [6.611981, 5.560624, 10.583339], [3.133125, 0.913345, 10.599221], [7.491082, -0.496569, 8.527607], [6.915347, 3.490561, 8.539151], [6.299519, 7.598748, 8.546187], [8.664854, 5.854138, 8.609892], [5.208433, 1.20814, 8.538432], [6.689137, 5.512034, 6.577177], [3.192294, 0.969953, 6.566561], [5.402024, -0.875706, 6.55042], [10.645554, 6.198288, 6.543909], [7.229484, 1.476413, 6.280636]]}}, {"cell": "Σ5(100) twist boundary with one Br", "site": "in place of one Ag, 0.3 Å from site 3, with like sites only 2.85 Å apart, 12 neighbours at 2.85–3.27 Å and the next at 3.86", "energy_from_the_grain_eV": -0.155, "k_mesh": [4, 4, 2], "energy_eV": -755577.5069822124, "stress_GPa": [[0.4779, -0.0487, -0.0591], [-0.0487, 0.4963, -0.1195], [-0.0591, -0.1195, -0.3137]], "total_site_moment_bohr_magnetons": 0.0, "start_made_by": "relaxation in the learned potential PET-OMat", "start_angstrom": {"symbols": ["Ag", "Ag", "Ag", "Ag", "Ag", "Ag", "Ag", "Ag", "Ag", "Ag", "Ag", "Ag", "Ag", "Ag", "Ag", "Ag", "Ag", "Ag", "Ag", "Ag", "Ag", "Ag", "Ag", "Ag", "Ag", "Ag", "Ag", "Ag", "Ag", "Ag", "Ag", "Ag", "Ag", "Ag", "Ag", "Ag", "Ag", "Ag", "Ag", "Ag", "Ag", "Br", "Ag", "Ag", "Ag", "Ag", "Ag", "Ag", "Ag", "Ag", "Ag", "Ag", "Ag", "Ag", "Ag", "Ag", "Ag", "Ag", "Ag", "Ag", "Ag", "Ag", "Ag", "Ag", "Ag", "Ag", "Ag", "Ag", "Ag", "Ag", "Ag", "Ag", "Ag", "Ag", "Ag", "Ag", "Ag", "Ag", "Ag", "Ag", "Ag", "Ag", "Ag", "Ag", "Ag", "Ag", "Ag", "Ag", "Ag", "Ag", "Ag", "Ag", "Ag", "Ag", "Ag", "Ag", "Ag", "Ag", "Ag", "Ag"], "cell": [[8.707596, -2.902532, 0.0], [2.902532, 8.707596, 0.0], [2.322026, 1.161013, 21.199068]], "positions": [[11.009635, 4.053736, 16.898391], [5.195009, 4.106109, 17.187094], [5.277114, 6.925144, 17.177755], [2.213771, 1.096512, 17.153414], [11.024984, 1.047738, 17.152805], [12.441476, 5.439252, 19.150924], [6.659744, 5.474946, 19.218323], [9.573126, 2.595452, 19.147576], [3.773367, 2.541768, 19.141682], [3.710542, 5.491383, 19.150762], [-0.021783, -0.052905, 0.013456], [8.691433, -0.052455, 0.010648], [8.679663, 2.854243, 0.022099], [5.187133, 4.010543, 21.191497], [2.866399, 5.756751, 0.010321], [1.441901, 1.429585, 2.079287], [10.145484, 1.377521, 2.073394], [10.091915, 4.316383, 2.059905], [4.306487, 4.26594, 2.05306], [7.230057, 1.388847, 2.00871], [2.855356, 2.914749, 4.291047], [2.857171, 5.822165, 4.02275], [11.658671, 5.734608, 4.028422], [8.570797, -0.098325, 4.074078], [8.686671, 2.771329, 4.07712], [4.307879, 7.405173, 14.701934], [9.571288, -0.243275, 14.95875], [9.067966, 3.813002, 14.678363], [11.38293, 2.155742, 14.699607], [4.882091, 3.207391, 14.67394], [9.296438, 1.791062, 12.724474], [2.87235, 2.992843, 12.690132], [11.039991, 4.134503, 12.637186], [4.693943, 5.297202, 12.723237], [12.782897, 6.504562, 12.692932], [11.331764, 2.110459, 10.639217], [4.962905, 3.294405, 10.642647], [4.377251, 7.308749, 10.691232], [9.579077, -0.181629, 10.631447], [8.998592, 3.854293, 10.645138], [4.678835, 5.373888, 8.568423], [1.173645, 0.537328, 8.371901], [9.252037, 1.82593, 8.557289], [2.965677, 3.038911, 8.616655], [11.006375, 4.090396, 8.582619], [9.65609, -0.171506, 6.528235], [9.062691, 3.910717, 6.528843], [2.567781, 4.969814, 6.57334], [4.944943, 3.450285, 6.522155], [4.357481, 7.15173, 6.158542], [5.203815, 1.153275, 16.900714], [11.001694, 7.007294, 17.186244], [8.177978, 1.118104, 17.183417], [8.014746, 3.997062, 17.154289], [8.122516, 6.852317, 17.152132], [6.633286, 2.537769, 19.154181], [9.564312, -0.332129, 19.218847], [6.671969, 8.402758, 19.148134], [9.579241, 5.442853, 19.137905], [6.613131, -0.316411, 19.149715], [5.780018, 2.848484, 0.009617], [5.791603, 5.749249, 0.008149], [2.879586, -0.047152, 0.025426], [10.994906, 6.909638, 21.188993], [5.766258, -0.050537, 0.008645], [7.24321, 4.320614, 2.079303], [7.252586, 7.17305, 2.075031], [4.286244, 1.412542, 2.066064], [7.209341, -1.535357, 2.050606], [4.341671, 7.194278, 2.002844], [8.669888, 5.772506, 4.291053], [5.757729, 0.009246, 4.041254], [5.834758, 2.819872, 4.045209], [5.705624, 5.689494, 4.068265], [2.886273, -0.136202, 4.077555], [7.21338, 1.601236, 14.709912], [6.6687, 5.564339, 14.955829], [3.258659, 0.908505, 14.671582], [8.482254, 7.965031, 14.700547], [10.692469, 6.113481, 14.671035], [6.398506, 7.597144, 12.708311], [8.665393, 5.894442, 12.710129], [5.257145, 1.240791, 12.647387], [7.591784, -0.494342, 12.708389], [6.983152, 3.597421, 12.701678], [5.537512, -0.776403, 10.638135], [10.7214, 6.189987, 10.674639], [7.281742, 1.549774, 10.647605], [6.687644, 5.595776, 10.627379], [3.233607, 0.969311, 10.668077], [7.510939, -0.413753, 8.553457], [6.991546, 3.554369, 8.550077], [6.435651, 7.629541, 8.601437], [8.745158, 5.890558, 8.620248], [5.26088, 1.303434, 8.566449], [6.781239, 5.598273, 6.56938], [3.416766, 1.1294, 6.424775], [5.439569, -0.788243, 6.589982], [10.57309, 6.327828, 6.422476], [7.248441, 1.518489, 6.292227]]}, "relaxed_by_dft_angstrom": {"symbols": ["Ag", "Ag", "Ag", "Ag", "Ag", "Ag", "Ag", "Ag", "Ag", "Ag", "Ag", "Ag", "Ag", "Ag", "Ag", "Ag", "Ag", "Ag", "Ag", "Ag", "Ag", "Ag", "Ag", "Ag", "Ag", "Ag", "Ag", "Ag", "Ag", "Ag", "Ag", "Ag", "Ag", "Ag", "Ag", "Ag", "Ag", "Ag", "Ag", "Ag", "Ag", "Br", "Ag", "Ag", "Ag", "Ag", "Ag", "Ag", "Ag", "Ag", "Ag", "Ag", "Ag", "Ag", "Ag", "Ag", "Ag", "Ag", "Ag", "Ag", "Ag", "Ag", "Ag", "Ag", "Ag", "Ag", "Ag", "Ag", "Ag", "Ag", "Ag", "Ag", "Ag", "Ag", "Ag", "Ag", "Ag", "Ag", "Ag", "Ag", "Ag", "Ag", "Ag", "Ag", "Ag", "Ag", "Ag", "Ag", "Ag", "Ag", "Ag", "Ag", "Ag", "Ag", "Ag", "Ag", "Ag", "Ag", "Ag", "Ag"], "cell": [[8.707596, -2.902532, 0.0], [2.902532, 8.707596, 0.0], [2.322026, 1.161013, 21.199068]], "positions": [[11.00779, 4.05651, 16.892054], [5.196154, 4.103248, 17.187327], [5.273837, 6.92394, 17.17853], [2.210852, 1.092817, 17.153128], [11.025075, 1.050665, 17.153495], [12.43541, 5.439534, 19.150321], [6.659617, 5.471421, 19.22039], [9.571842, 2.595026, 19.148152], [3.773384, 2.540228, 19.139583], [3.712233, 5.489868, 19.149453], [-0.022219, -0.05311, 0.011167], [8.693528, -0.052484, 0.008205], [8.678009, 2.854095, 0.014743], [5.185425, 4.011686, 21.192832], [2.865055, 5.75656, 0.007881], [1.445328, 1.429681, 2.073959], [10.141626, 1.383361, 2.069974], [10.093113, 4.315371, 2.051801], [4.304872, 4.26691, 2.047791], [7.229723, 1.388809, 2.002809], [2.854109, 2.920317, 4.283577], [2.855744, 5.821784, 4.022115], [11.656901, 5.737085, 4.01689], [8.575459, -0.096262, 4.067701], [8.684024, 2.77749, 4.073672], [4.314269, 7.410101, 14.709211], [9.567791, -0.240601, 14.969836], [9.066577, 3.814689, 14.68161], [11.383467, 2.15571, 14.707894], [4.880834, 3.21511, 14.679724], [9.295488, 1.791599, 12.734905], [2.870197, 2.995122, 12.698424], [11.044312, 4.133043, 12.644113], [4.695631, 5.299983, 12.73716], [12.780734, 6.508814, 12.706512], [11.333966, 2.1059, 10.647288], [4.961746, 3.295028, 10.650048], [4.380726, 7.309414, 10.711162], [9.575617, -0.184307, 10.643117], [8.998325, 3.855635, 10.656795], [4.677402, 5.374693, 8.569008], [1.173505, 0.468309, 8.295655], [9.252674, 1.821098, 8.564278], [2.959827, 3.037808, 8.624621], [10.991974, 4.077315, 8.60458], [9.64978, -0.162286, 6.522504], [9.066706, 3.901486, 6.526697], [2.573302, 4.971211, 6.57506], [4.955648, 3.449824, 6.526771], [4.364995, 7.133537, 6.115652], [5.20322, 1.156474, 16.897732], [10.996849, 7.009254, 17.185093], [8.17543, 1.122176, 17.182308], [8.020102, 3.998324, 17.152987], [8.118443, 6.858542, 17.153374], [6.633411, 2.54157, 19.15519], [9.564209, -0.331193, 19.220027], [6.66863, 8.398944, 19.151249], [9.57576, 5.444939, 19.132899], [6.613841, -0.314161, 19.15042], [5.781097, 2.848473, 0.007556], [5.791625, 5.747016, 0.004123], [2.88083, -0.046171, 0.019893], [10.993533, 6.908682, 21.187088], [5.766347, -0.049613, 0.00565], [7.242137, 4.316063, 2.070119], [7.252767, 7.172028, 2.065529], [4.293967, 1.41259, 2.057803], [7.209528, -1.532682, 2.039932], [4.342983, 7.193749, 1.994282], [8.67174, 5.767112, 4.281593], [5.758933, 0.002121, 4.037385], [5.832952, 2.820685, 4.044841], [5.716194, 5.686519, 4.059662], [2.892104, -0.131333, 4.064095], [7.214362, 1.60546, 14.714564], [6.671081, 5.567285, 14.962432], [3.257905, 0.915357, 14.680336], [8.483655, 7.966739, 14.709866], [10.691673, 6.115481, 14.678153], [6.404051, 7.603569, 12.718081], [8.665763, 5.892672, 12.719814], [5.258078, 1.247155, 12.656602], [7.587387, -0.492124, 12.718048], [6.981513, 3.59753, 12.707759], [5.538159, -0.774405, 10.646343], [10.72036, 6.192879, 10.688876], [7.283034, 1.551256, 10.654578], [6.684837, 5.595585, 10.637327], [3.229805, 0.97099, 10.684773], [7.50778, -0.411527, 8.555961], [6.994342, 3.557798, 8.55653], [6.450754, 7.623244, 8.615644], [8.747161, 5.892073, 8.626326], [5.253434, 1.304365, 8.575949], [6.784668, 5.598872, 6.564284], [3.434641, 1.143052, 6.40127], [5.435799, -0.780825, 6.588313], [10.553229, 6.330906, 6.399839], [7.245561, 1.515715, 6.284817]]}}, {"cell": "Σ5(100) twist boundary with one Br", "site": "interstitial, 13 neighbours at 2.65–3.62 Å and the next at 4.11", "energy_from_the_grain_eV": -0.111, "k_mesh": [4, 4, 2], "energy_eV": -763181.3083958068, "stress_GPa": [[-0.6785, -0.0639, -0.1819], [-0.0639, -0.8724, 0.1614], [-0.1819, 0.1614, -1.1696]], "total_site_moment_bohr_magnetons": 0.0, "start_made_by": "relaxation in the learned potential PET-OMat", "start_angstrom": {"symbols": ["Ag", "Ag", "Ag", "Ag", "Ag", "Ag", "Ag", "Ag", "Ag", "Ag", "Ag", "Ag", "Ag", "Ag", "Ag", "Ag", "Ag", "Ag", "Ag", "Ag", "Ag", "Ag", "Ag", "Ag", "Ag", "Ag", "Ag", "Ag", "Ag", "Ag", "Ag", "Ag", "Ag", "Ag", "Ag", "Ag", "Ag", "Ag", "Ag", "Ag", "Ag", "Ag", "Ag", "Ag", "Ag", "Ag", "Ag", "Ag", "Ag", "Ag", "Ag", "Ag", "Ag", "Ag", "Ag", "Ag", "Ag", "Ag", "Ag", "Ag", "Ag", "Ag", "Ag", "Ag", "Ag", "Ag", "Ag", "Ag", "Ag", "Ag", "Ag", "Ag", "Ag", "Ag", "Ag", "Ag", "Ag", "Ag", "Ag", "Ag", "Ag", "Ag", "Ag", "Ag", "Ag", "Ag", "Ag", "Ag", "Ag", "Ag", "Ag", "Ag", "Ag", "Ag", "Ag", "Ag", "Ag", "Ag", "Ag", "Ag", "Br"], "cell": [[8.707596, -2.902532, 0.0], [2.902532, 8.707596, 0.0], [2.322026, 1.161013, 21.199068]], "positions": [[11.193455, 3.368455, 16.962989], [5.501654, 4.026159, 17.187672], [5.273783, 6.752576, 17.210046], [2.484002, 0.813551, 17.366734], [11.537397, 0.537323, 16.780443], [12.668016, 5.29256, 19.425971], [6.776758, 5.424179, 19.31341], [9.720705, 2.59105, 19.263716], [3.957409, 2.469728, 19.20103], [3.874132, 5.32195, 19.242678], [0.123471, -0.041916, 0.057297], [8.822602, -0.11211, 0.070993], [8.814234, 2.797048, 0.126252], [5.34296, 3.918611, 21.255127], [3.026569, 5.653423, 0.165004], [1.589407, 1.380679, 2.142624], [10.283576, 1.321474, 2.13933], [10.241934, 4.297958, 2.127631], [4.447159, 4.200882, 2.126897], [7.357595, 1.364419, 2.067181], [2.943928, 2.848536, 4.356786], [3.031252, 5.797135, 4.05356], [11.772965, 5.735596, 4.110686], [8.723197, -0.104292, 4.087274], [8.857567, 2.726219, 4.142325], [4.251282, 7.339783, 14.66761], [9.505973, -0.183034, 14.640426], [8.936711, 3.843177, 14.613682], [11.201699, 2.132558, 14.516099], [4.771891, 3.294161, 14.628179], [9.14543, 1.841148, 12.568778], [2.783974, 2.995725, 12.560824], [10.928802, 4.170437, 12.575952], [4.573531, 5.33026, 12.630007], [12.672887, 6.488713, 12.623257], [11.213729, 2.141968, 10.575096], [4.83603, 3.303845, 10.565557], [4.246272, 7.34908, 10.581084], [9.456213, -0.202662, 10.559034], [8.881353, 3.87489, 10.566431], [4.5279, 5.345263, 8.512085], [1.041957, 0.622193, 8.535861], [9.151873, 1.841853, 8.544954], [2.817011, 3.004586, 8.598589], [10.959265, 4.157986, 8.515495], [9.550957, -0.249771, 6.615093], [8.930577, 3.916464, 6.569376], [2.422926, 4.966558, 6.531988], [4.792317, 3.348933, 6.51429], [4.295125, 7.285171, 6.304588], [5.148586, 1.25766, 16.839145], [10.246317, 8.371065, 16.480937], [9.023767, 1.705078, 16.711566], [8.257047, 4.251436, 17.233219], [7.990732, 7.000463, 17.204752], [6.874777, 2.446055, 19.081959], [9.703392, -0.252834, 19.074549], [6.831145, 8.292672, 19.370206], [9.660675, 5.460497, 19.334736], [6.762557, -0.3575, 19.218144], [5.891861, 2.78407, 0.091324], [5.953773, 5.707407, 0.143664], [3.067882, -0.067377, 0.091497], [11.177777, 6.913964, 21.238865], [5.931953, -0.096958, 0.035348], [7.409161, 4.286669, 2.150836], [7.414743, 7.16306, 2.133568], [4.433512, 1.371327, 2.159158], [7.354849, -1.56923, 2.117631], [4.476807, 7.205986, 2.055304], [8.757503, 5.757311, 4.351271], [5.934754, -0.008667, 4.086938], [5.978038, 2.836736, 4.120289], [5.824368, 5.705229, 4.058379], [3.046685, -0.181423, 4.158764], [7.081032, 1.656435, 14.62776], [6.622888, 5.567583, 14.91459], [3.080402, 1.004459, 14.669563], [8.21733, 7.97395, 14.600768], [10.526433, 6.207779, 14.486512], [6.246354, 7.635092, 12.638013], [8.521365, 5.902497, 12.606355], [5.092568, 1.276425, 12.582597], [7.422293, -0.44825, 12.608756], [6.836964, 3.620672, 12.631422], [5.389793, -0.767807, 10.578374], [10.628661, 6.202283, 10.587263], [7.132065, 1.553834, 10.581167], [6.552991, 5.612596, 10.55564], [3.082056, 0.954738, 10.559311], [7.430624, -0.461445, 8.530279], [6.852638, 3.530337, 8.523402], [6.243784, 7.640123, 8.534287], [8.621476, 5.903543, 8.59514], [5.157581, 1.25559, 8.511196], [6.64562, 5.554358, 6.592025], [3.120896, 1.011755, 6.580118], [5.329034, -0.843253, 6.551493], [10.603625, 6.255703, 6.516563], [7.20965, 1.482118, 6.313245], [11.40452, 6.067106, 17.063673]]}, "relaxed_by_dft_angstrom": {"symbols": ["Ag", "Ag", "Ag", "Ag", "Ag", "Ag", "Ag", "Ag", "Ag", "Ag", "Ag", "Ag", "Ag", "Ag", "Ag", "Ag", "Ag", "Ag", "Ag", "Ag", "Ag", "Ag", "Ag", "Ag", "Ag", "Ag", "Ag", "Ag", "Ag", "Ag", "Ag", "Ag", "Ag", "Ag", "Ag", "Ag", "Ag", "Ag", "Ag", "Ag", "Ag", "Ag", "Ag", "Ag", "Ag", "Ag", "Ag", "Ag", "Ag", "Ag", "Ag", "Ag", "Ag", "Ag", "Ag", "Ag", "Ag", "Ag", "Ag", "Ag", "Ag", "Ag", "Ag", "Ag", "Ag", "Ag", "Ag", "Ag", "Ag", "Ag", "Ag", "Ag", "Ag", "Ag", "Ag", "Ag", "Ag", "Ag", "Ag", "Ag", "Ag", "Ag", "Ag", "Ag", "Ag", "Ag", "Ag", "Ag", "Ag", "Ag", "Ag", "Ag", "Ag", "Ag", "Ag", "Ag", "Ag", "Ag", "Ag", "Ag", "Br"], "cell": [[8.707596, -2.902532, 0.0], [2.902532, 8.707596, 0.0], [2.322026, 1.161013, 21.199068]], "positions": [[11.203482, 3.347774, 16.965165], [5.493068, 4.029285, 17.18659], [5.277779, 6.74993, 17.206717], [2.492826, 0.807652, 17.359433], [11.530913, 0.53218, 16.76675], [12.664252, 5.307442, 19.436376], [6.778241, 5.425136, 19.320486], [9.718779, 2.593589, 19.269014], [3.950604, 2.475069, 19.199779], [3.879102, 5.335468, 19.255555], [0.122058, -0.038617, 0.068397], [8.823297, -0.114172, 0.072588], [8.812807, 2.798565, 0.131182], [5.34388, 3.915419, 21.260768], [3.02357, 5.654393, 0.168767], [1.589495, 1.376512, 2.151126], [10.281325, 1.316535, 2.13922], [10.242937, 4.297136, 2.136545], [4.446951, 4.203793, 2.125411], [7.359235, 1.362746, 2.069511], [2.944887, 2.846943, 4.357832], [3.032835, 5.789304, 4.055734], [11.771206, 5.733126, 4.112273], [8.724576, -0.108907, 4.089365], [8.859677, 2.723181, 4.143467], [4.26653, 7.328648, 14.655175], [9.507503, -0.178144, 14.637501], [8.936253, 3.844574, 14.614617], [11.204647, 2.137487, 14.510864], [4.775853, 3.293131, 14.625421], [9.148033, 1.839676, 12.566345], [2.78687, 2.994716, 12.553081], [10.929161, 4.17115, 12.569268], [4.575565, 5.328483, 12.620847], [12.673236, 6.488764, 12.616317], [11.212544, 2.142351, 10.570855], [4.839116, 3.305745, 10.561489], [4.246622, 7.348294, 10.574109], [9.45481, -0.204861, 10.555631], [8.881293, 3.871361, 10.563625], [4.528293, 5.343156, 8.511085], [1.040324, 0.625648, 8.534905], [9.153549, 1.839038, 8.544095], [2.81712, 3.003902, 8.599648], [10.956747, 4.159508, 8.516114], [9.54801, -0.24619, 6.611955], [8.932047, 3.911052, 6.564184], [2.429033, 4.968297, 6.5341], [4.795648, 3.344981, 6.511593], [4.296816, 7.286052, 6.301486], [5.153545, 1.264717, 16.830298], [10.250087, 8.369973, 16.496704], [9.017579, 1.707799, 16.723675], [8.248856, 4.258814, 17.227261], [7.983657, 7.011201, 17.211074], [6.869484, 2.448968, 19.08172], [9.702046, -0.252597, 19.080973], [6.825505, 8.295869, 19.380022], [9.66087, 5.462766, 19.336135], [6.76236, -0.352663, 19.232616], [5.893364, 2.789074, 0.094898], [5.9542, 5.709407, 0.148915], [3.065833, -0.063854, 0.095479], [11.174525, 6.915547, 21.24927], [5.93003, -0.091036, 0.04019], [7.410301, 4.285676, 2.157261], [7.412779, 7.166027, 2.135966], [4.438989, 1.374841, 2.162399], [7.350803, -1.567534, 2.123889], [4.475943, 7.205369, 2.056802], [8.753631, 5.755557, 4.353119], [5.934974, -0.00901, 4.090666], [5.975574, 2.839928, 4.119071], [5.82668, 5.706747, 4.057787], [3.051016, -0.177227, 4.160374], [7.085871, 1.649362, 14.628656], [6.62856, 5.564707, 14.916743], [3.072999, 1.000874, 14.663306], [8.218545, 7.97054, 14.60532], [10.536921, 6.210846, 14.473628], [6.250309, 7.640314, 12.631135], [8.520748, 5.899869, 12.603902], [5.095131, 1.278547, 12.579602], [7.417964, -0.446055, 12.604086], [6.838318, 3.613879, 12.627818], [5.386041, -0.765918, 10.574776], [10.625788, 6.204556, 10.584618], [7.134023, 1.552433, 10.576171], [6.554613, 5.611861, 10.55618], [3.082109, 0.953215, 10.554677], [7.425044, -0.461484, 8.526063], [6.855135, 3.532304, 8.521388], [6.243383, 7.636112, 8.533229], [8.618993, 5.902744, 8.595429], [5.155364, 1.257777, 8.508915], [6.64414, 5.549518, 6.586581], [3.118048, 1.010714, 6.580016], [5.325743, -0.841346, 6.548481], [10.605279, 6.254972, 6.513419], [7.205888, 1.486032, 6.307834], [11.395727, 6.044362, 17.058657]]}}], "run_times": ["r²SCAN equation of state in the DFT code (1 atoms): 14 s on 16 vCPUs (Intel Xeon).", "vibrations with the learned potential PET-OMat (108 atoms): 63 s on 16 vCPUs (Intel Xeon).", "search for sites, and vibrations, with the learned potential PET-OMat, 4 runs (88 to 108 atoms): 73 to 198 s each on 16 vCPUs (Intel Xeon).", "r²SCAN relaxation, 15 runs (88 to 108 atoms): 112 to 1,166 s each on 16 vCPUs (AMD EPYC, Intel Xeon).", "search for the boundary's structure with the learned potential PET-OMat, 3 runs (88 to 100 atoms): 48 to 56 s each on 16 vCPUs (Intel Xeon)."]}